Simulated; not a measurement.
{"material": "Sc in Pt at 500 K", "family": "solutes at the grain boundaries of a chip's metals", "design": {"metal": "Pt", "solute": "Sc", "kelvin": 500}, "subject": "A solute's segregation to high-angle grain boundaries of a metal", "method": "The DFT code: r²SCAN with PAW at 420 eV and Gaussian smearing of 0.2 eV, extrapolated to none, with spin where the host is Ni, and a starting spin on solutes that may keep one. One solute lies in a cube of 108 atoms, or at one of three high-angle boundaries in a periodic bicrystal of 88 to 100. The learned potential PET-OMat (or PET-MAD, for O and F in Ni) picks up to four sites at each, and DFT relaxes them. The boundaries' widths, the harmonic vibrations and the thermal expansion come from such a potential. White and Coghlan's isotherm combines the sites. Each energy is corrected, from DFT's stress, for the strain that the cell would release if the grain could swell or the boundary widen. The boundary's stiffness is the potential's.", "check_against_measurements": {"summary": "Fourteen pairs, eleven in Cu or Ni and one each in Al, Pt and Nb, were compared with tracer diffusion, Auger spectra, microanalysis and boundary energies (among them Divinski and co-workers' on Ag, Bi, Ge and Ni in Cu), whose methods can differ by 0.3 eV, and by 0.9 for Fe in Cu. The change between two solutes, which was tested only in Cu and Ni, was 0.28 eV off, against 0.46 for predicting no change (in Cu alone, 0.27 against 0.34), with 17 of 18 large changes in the right direction, and our values were on average 0.2 eV too strong, and up to 0.5, or 0.7 for Co in Nb, a metal that isn't offered because one of our boundaries in it is unsound. The measured values were about 0.6 of ours, so the error grows with the strength, and none stronger than −1.1 eV was checked outside Fe. In Fe, which isn't offered, ten pairs did worse than predicting no change (0.55 against 0.35). Six more pairs, whose measurements are probably only bounds, came out 0.2 to 0.7 eV stronger than those, and nothing checks a solute in Ag, the deepest site or the added volume. The clean boundaries' energies, which the reports print, failed a check against hot metals (0.92 J/m² in Cu, against 0.63).", "properties": {"free energy of segregation to the boundaries": {"bar": "missed, with an error in a change of 0.28 eV on the fourteen pairs that we picked after seeing the measurements and before calculating, which is just at the bar and beats the 0.46 of predicting no change, and of 0.47 eV, with 12 of 18 large changes in the right direction, under the rules as first written, where predicting no change gives 0.39", "least_change_taken_as_resolved": "0.55 eV"}}, "failed": {"a clean boundary's energy": "an error in a change of 0.60 in the logarithm, against a bar of 0.30 and 0.50 for predicting no change"}}, "limits": "Three ordered boundaries stand for a polycrystal's. The sites fill independently, so solutes neither attract nor repel one another, beyond their own images 7 to 10 Å away. Whether the solute would dissolve or precipitate isn't tested. A site is set aside if the boundary rebuilds around it and stays so without the solute. In the small cell one grain can slide about 1 Å towards a solute. Such sites are kept, and their number is rough. A solute with no preference comes out near −0.05 eV, since the sites that are counted can make several monolayers. A solute with spin starts from one state in each cell, and no lower one is sought. In test cells of non-magnetic metals, of which only Cu's had a grain boundary, other starts lowered none by more than 0.13 eV, except Co in Au (0.7 eV).", "values": [{"property": "volume that one dissolved atom adds", "value": 2.056, "unit": "Å³"}, {"property": "free energy of segregation to the boundaries", "value": -0.119, "unit": "eV"}, {"property": "segregation energy at the deepest site that was calculated", "value": -0.315, "unit": "eV"}], "free_energy_of_segregation_eV_by_kelvin": {"400": -0.141, "500": -0.119, "600": -0.099, "700": -0.081, "800": -0.063, "900": -0.046}, "report": "Pt is fcc here, with a = 3.940 Å and a bulk modulus of 272 GPa.\nIn the grain, Sc (in place of one Pt, 12 neighbours at 2.77 Å and the next at 3.95) changes the volume by +2.06 Å³, or +13% of one Pt atom's. The learned potential PET-OMat relaxed that cell, and r²SCAN relaxed it further.\nThe energy to move one Sc from the grain to each site, without vibrations, so that a negative one attracts it. The learned potential PET-OMat picked and first relaxed these sites, and r²SCAN in the DFT code relaxed them further wherever its forces asked for that. A site's number names a place in that clean boundary, and is the same for every solute in this metal. Its count can take in other sites that are nearly alike.\n  Σ5(210) tilt, clean 0.95 J/m² at 0 K:\n    -0.28 eV, counted as 5.8 sites/nm² (in place of one Pt, 0.4 Å from site 4, 15 neighbours at 2.73–3.51 Å and the next at 3.95)\n    -0.22 eV, counted as 5.8 sites/nm² (in place of one Pt, 0.0 Å from site 3, 12 neighbours at 2.84–2.96 Å and the next at 3.88)\n    -0.17 eV, counted as 5.8 sites/nm² (in place of one Pt, 0.2 Å from site 5, 11 neighbours at 2.73–2.99 Å and the next at 3.45)\n  Σ9(221) tilt, clean 0.64 J/m² at 0 K:\n    -0.31 eV, counted as 4.3 sites/nm² (in place of one Pt, 0.1 Å from site 8, with like sites only 2.78 Å apart, 12 neighbours at 2.70–2.83 Å and the next at 3.85)\n    -0.08 eV, counted as 8.6 sites/nm² (in place of one Pt, 0.3 Å from site 3, with like sites only 2.79 Å apart, 11 neighbours at 2.63–3.05 Å and the next at 3.60)\n    -0.07 eV, counted as 4.3 sites/nm² (in place of one Pt, 0.0 Å from site 5, with like sites only 2.76 Å apart, 12 neighbours at 2.75–2.86 Å and the next at 3.81)\n  Σ5(100) twist, clean 0.62 J/m² at 0 K:\n    -0.11 eV, counted as 20.6 sites/nm² (in place of one Pt, 0.1 Å from site 3, with like sites only 2.73 Å apart, 12 neighbours at 2.71–2.92 Å and the next at 3.86)\n    -0.02 eV, counted as 2.6 sites/nm² (in place of one Pt, 0.0 Å from site 4, 12 neighbours at 2.75–2.76 Å and the next at 3.93)\n    +0.06 eV, counted as 5.2 sites/nm² (in place of one Pt, 0.1 Å from site 2, 12 neighbours at 2.86–2.88 Å and the next at 3.86)\nTo the three boundaries together, at 500 K and a quarter of a monolayer, the free energy of segregation is -0.12 eV. It would be -0.20 without the vibrations and thermal expansion, which are the learned potential's, on the structures that it relaxed.", "cells": [{"cell": "clean grain", "k_mesh": [6, 6, 6], "energy_eV": -1353972.806777636, "stress_GPa": [[-0.2623, 0.0, -0.0], [0.0, -0.2623, 0.0], [-0.0, 0.0, -0.2623]], "total_site_moment_bohr_magnetons": 0.0, "start_made_by": "the ideal lattice", "start_angstrom": {"symbols": ["Pt", "Pt", "Pt", "Pt", "Pt", "Pt", "Pt", "Pt", "Pt", "Pt", "Pt", "Pt", "Pt", "Pt", "Pt", "Pt", "Pt", "Pt", "Pt", "Pt", "Pt", "Pt", "Pt", "Pt", "Pt", "Pt", "Pt", "Pt", "Pt", "Pt", "Pt", "Pt", "Pt", "Pt", "Pt", "Pt", "Pt", "Pt", "Pt", "Pt", "Pt", "Pt", "Pt", "Pt", "Pt", "Pt", "Pt", "Pt", "Pt", "Pt", "Pt", "Pt", "Pt", "Pt", "Pt", "Pt", "Pt", "Pt", "Pt", "Pt", "Pt", "Pt", "Pt", "Pt", "Pt", "Pt", "Pt", "Pt", "Pt", "Pt", "Pt", "Pt", "Pt", "Pt", "Pt", "Pt", "Pt", "Pt", "Pt", "Pt", "Pt", "Pt", "Pt", "Pt", "Pt", "Pt", "Pt", "Pt", "Pt", "Pt", "Pt", "Pt", "Pt", "Pt", "Pt", "Pt", "Pt", "Pt", "Pt", "Pt", "Pt", "Pt", "Pt", "Pt", "Pt", "Pt", "Pt", "Pt"], "cell": [[11.8194, 0.0, 0.0], [0.0, 11.8194, 0.0], [0.0, 0.0, 11.8194]], "positions": [[0.0, 0.0, 0.0], [0.0, 1.9699, 1.9699], [1.9699, 0.0, 1.9699], [1.9699, 1.9699, 0.0], [0.0, 0.0, 3.9398], [0.0, 1.9699, 5.9097], [1.9699, 0.0, 5.9097], [1.9699, 1.9699, 3.9398], [0.0, 0.0, 7.8796], [0.0, 1.9699, 9.8495], [1.9699, 0.0, 9.8495], [1.9699, 1.9699, 7.8796], [0.0, 3.9398, 0.0], [0.0, 5.9097, 1.9699], [1.9699, 3.9398, 1.9699], [1.9699, 5.9097, 0.0], [0.0, 3.9398, 3.9398], [0.0, 5.9097, 5.9097], [1.9699, 3.9398, 5.9097], [1.9699, 5.9097, 3.9398], [0.0, 3.9398, 7.8796], [0.0, 5.9097, 9.8495], [1.9699, 3.9398, 9.8495], [1.9699, 5.9097, 7.8796], [0.0, 7.8796, 0.0], [0.0, 9.8495, 1.9699], [1.9699, 7.8796, 1.9699], [1.9699, 9.8495, 0.0], [0.0, 7.8796, 3.9398], [0.0, 9.8495, 5.9097], [1.9699, 7.8796, 5.9097], [1.9699, 9.8495, 3.9398], [0.0, 7.8796, 7.8796], [0.0, 9.8495, 9.8495], [1.9699, 7.8796, 9.8495], [1.9699, 9.8495, 7.8796], [3.9398, 0.0, 0.0], [3.9398, 1.9699, 1.9699], [5.9097, 0.0, 1.9699], [5.9097, 1.9699, 0.0], [3.9398, 0.0, 3.9398], [3.9398, 1.9699, 5.9097], [5.9097, 0.0, 5.9097], [5.9097, 1.9699, 3.9398], [3.9398, 0.0, 7.8796], [3.9398, 1.9699, 9.8495], [5.9097, 0.0, 9.8495], [5.9097, 1.9699, 7.8796], [3.9398, 3.9398, 0.0], [3.9398, 5.9097, 1.9699], [5.9097, 3.9398, 1.9699], [5.9097, 5.9097, 0.0], [3.9398, 3.9398, 3.9398], [3.9398, 5.9097, 5.9097], [5.9097, 3.9398, 5.9097], [5.9097, 5.9097, 3.9398], [3.9398, 3.9398, 7.8796], [3.9398, 5.9097, 9.8495], [5.9097, 3.9398, 9.8495], [5.9097, 5.9097, 7.8796], [3.9398, 7.8796, 0.0], [3.9398, 9.8495, 1.9699], [5.9097, 7.8796, 1.9699], [5.9097, 9.8495, 0.0], [3.9398, 7.8796, 3.9398], [3.9398, 9.8495, 5.9097], [5.9097, 7.8796, 5.9097], [5.9097, 9.8495, 3.9398], [3.9398, 7.8796, 7.8796], [3.9398, 9.8495, 9.8495], [5.9097, 7.8796, 9.8495], [5.9097, 9.8495, 7.8796], [7.8796, 0.0, 0.0], [7.8796, 1.9699, 1.9699], [9.8495, 0.0, 1.9699], [9.8495, 1.9699, 0.0], [7.8796, 0.0, 3.9398], [7.8796, 1.9699, 5.9097], [9.8495, 0.0, 5.9097], [9.8495, 1.9699, 3.9398], [7.8796, 0.0, 7.8796], [7.8796, 1.9699, 9.8495], [9.8495, 0.0, 9.8495], [9.8495, 1.9699, 7.8796], [7.8796, 3.9398, 0.0], [7.8796, 5.9097, 1.9699], [9.8495, 3.9398, 1.9699], [9.8495, 5.9097, 0.0], [7.8796, 3.9398, 3.9398], [7.8796, 5.9097, 5.9097], [9.8495, 3.9398, 5.9097], [9.8495, 5.9097, 3.9398], [7.8796, 3.9398, 7.8796], [7.8796, 5.9097, 9.8495], [9.8495, 3.9398, 9.8495], [9.8495, 5.9097, 7.8796], [7.8796, 7.8796, 0.0], [7.8796, 9.8495, 1.9699], [9.8495, 7.8796, 1.9699], [9.8495, 9.8495, 0.0], [7.8796, 7.8796, 3.9398], [7.8796, 9.8495, 5.9097], [9.8495, 7.8796, 5.9097], [9.8495, 9.8495, 3.9398], [7.8796, 7.8796, 7.8796], [7.8796, 9.8495, 9.8495], [9.8495, 7.8796, 9.8495], [9.8495, 9.8495, 7.8796]]}, "relaxed_by_dft_angstrom": {"symbols": ["Pt", "Pt", "Pt", "Pt", "Pt", "Pt", "Pt", "Pt", "Pt", "Pt", "Pt", "Pt", "Pt", "Pt", "Pt", "Pt", "Pt", "Pt", "Pt", "Pt", "Pt", "Pt", "Pt", "Pt", "Pt", "Pt", "Pt", "Pt", "Pt", "Pt", "Pt", "Pt", "Pt", "Pt", "Pt", "Pt", "Pt", "Pt", "Pt", "Pt", "Pt", "Pt", "Pt", "Pt", "Pt", "Pt", "Pt", "Pt", "Pt", "Pt", "Pt", "Pt", "Pt", "Pt", "Pt", "Pt", "Pt", "Pt", "Pt", "Pt", "Pt", "Pt", "Pt", "Pt", "Pt", "Pt", "Pt", "Pt", "Pt", "Pt", "Pt", "Pt", "Pt", "Pt", "Pt", "Pt", "Pt", "Pt", "Pt", "Pt", "Pt", "Pt", "Pt", "Pt", "Pt", "Pt", "Pt", "Pt", "Pt", "Pt", "Pt", "Pt", "Pt", "Pt", "Pt", "Pt", "Pt", "Pt", "Pt", "Pt", "Pt", "Pt", "Pt", "Pt", "Pt", "Pt", "Pt", "Pt"], "cell": [[11.8194, 0.0, 0.0], [0.0, 11.8194, 0.0], [0.0, 0.0, 11.8194]], "positions": [[-0.0, -0.0, -0.0], [-0.0, 1.9699, 1.9699], [1.9699, -0.0, 1.9699], [1.9699, 1.9699, -0.0], [-0.0, -0.0, 3.9398], [-0.0, 1.9699, 5.9097], [1.9699, -0.0, 5.9097], [1.9699, 1.9699, 3.9398], [-0.0, -0.0, 7.8796], [-0.0, 1.9699, 9.8495], [1.9699, -0.0, 9.8495], [1.9699, 1.9699, 7.8796], [-0.0, 3.9398, -0.0], [-0.0, 5.9097, 1.9699], [1.9699, 3.9398, 1.9699], [1.9699, 5.9097, -0.0], [-0.0, 3.9398, 3.9398], [-0.0, 5.9097, 5.9097], [1.9699, 3.9398, 5.9097], [1.9699, 5.9097, 3.9398], [-0.0, 3.9398, 7.8796], [-0.0, 5.9097, 9.8495], [1.9699, 3.9398, 9.8495], [1.9699, 5.9097, 7.8796], [-0.0, 7.8796, -0.0], [-0.0, 9.8495, 1.9699], [1.9699, 7.8796, 1.9699], [1.9699, 9.8495, -0.0], [-0.0, 7.8796, 3.9398], [-0.0, 9.8495, 5.9097], [1.9699, 7.8796, 5.9097], [1.9699, 9.8495, 3.9398], [-0.0, 7.8796, 7.8796], [-0.0, 9.8495, 9.8495], [1.9699, 7.8796, 9.8495], [1.9699, 9.8495, 7.8796], [3.9398, -0.0, -0.0], [3.9398, 1.9699, 1.9699], [5.9097, -0.0, 1.9699], [5.9097, 1.9699, -0.0], [3.9398, -0.0, 3.9398], [3.9398, 1.9699, 5.9097], [5.9097, -0.0, 5.9097], [5.9097, 1.9699, 3.9398], [3.9398, -0.0, 7.8796], [3.9398, 1.9699, 9.8495], [5.9097, -0.0, 9.8495], [5.9097, 1.9699, 7.8796], [3.9398, 3.9398, -0.0], [3.9398, 5.9097, 1.9699], [5.9097, 3.9398, 1.9699], [5.9097, 5.9097, -0.0], [3.9398, 3.9398, 3.9398], [3.9398, 5.9097, 5.9097], [5.9097, 3.9398, 5.9097], [5.9097, 5.9097, 3.9398], [3.9398, 3.9398, 7.8796], [3.9398, 5.9097, 9.8495], [5.9097, 3.9398, 9.8495], [5.9097, 5.9097, 7.8796], [3.9398, 7.8796, -0.0], [3.9398, 9.8495, 1.9699], [5.9097, 7.8796, 1.9699], [5.9097, 9.8495, -0.0], [3.9398, 7.8796, 3.9398], [3.9398, 9.8495, 5.9097], [5.9097, 7.8796, 5.9097], [5.9097, 9.8495, 3.9398], [3.9398, 7.8796, 7.8796], [3.9398, 9.8495, 9.8495], [5.9097, 7.8796, 9.8495], [5.9097, 9.8495, 7.8796], [7.8796, -0.0, -0.0], [7.8796, 1.9699, 1.9699], [9.8495, -0.0, 1.9699], [9.8495, 1.9699, -0.0], [7.8796, -0.0, 3.9398], [7.8796, 1.9699, 5.9097], [9.8495, -0.0, 5.9097], [9.8495, 1.9699, 3.9398], [7.8796, -0.0, 7.8796], [7.8796, 1.9699, 9.8495], [9.8495, -0.0, 9.8495], [9.8495, 1.9699, 7.8796], [7.8796, 3.9398, -0.0], [7.8796, 5.9097, 1.9699], [9.8495, 3.9398, 1.9699], [9.8495, 5.9097, -0.0], [7.8796, 3.9398, 3.9398], [7.8796, 5.9097, 5.9097], [9.8495, 3.9398, 5.9097], [9.8495, 5.9097, 3.9398], [7.8796, 3.9398, 7.8796], [7.8796, 5.9097, 9.8495], [9.8495, 3.9398, 9.8495], [9.8495, 5.9097, 7.8796], [7.8796, 7.8796, -0.0], [7.8796, 9.8495, 1.9699], [9.8495, 7.8796, 1.9699], [9.8495, 9.8495, -0.0], [7.8796, 7.8796, 3.9398], [7.8796, 9.8495, 5.9097], [9.8495, 7.8796, 5.9097], [9.8495, 9.8495, 3.9398], [7.8796, 7.8796, 7.8796], [7.8796, 9.8495, 9.8495], [9.8495, 7.8796, 9.8495], [9.8495, 9.8495, 7.8796]]}}, {"cell": "grain with one Sc", "site": "in place of one Pt, 12 neighbours at 2.77 Å and the next at 3.95", "energy_from_the_grain_eV": 0.0, "k_mesh": [6, 6, 6], "energy_eV": -1343581.0311406173, "stress_GPa": [[-0.6005, 0.0, -0.0], [0.0, -0.6005, -0.0], [-0.0, -0.0, -0.6005]], "total_site_moment_bohr_magnetons": 0.0, "start_made_by": "relaxation in the learned potential PET-OMat", "start_angstrom": {"symbols": ["Sc", "Pt", "Pt", "Pt", "Pt", "Pt", "Pt", "Pt", "Pt", "Pt", "Pt", "Pt", "Pt", "Pt", "Pt", "Pt", "Pt", "Pt", "Pt", "Pt", "Pt", "Pt", "Pt", "Pt", "Pt", "Pt", "Pt", "Pt", "Pt", "Pt", "Pt", "Pt", "Pt", "Pt", "Pt", "Pt", "Pt", "Pt", "Pt", "Pt", "Pt", "Pt", "Pt", "Pt", "Pt", "Pt", "Pt", "Pt", "Pt", "Pt", "Pt", "Pt", "Pt", "Pt", "Pt", "Pt", "Pt", "Pt", "Pt", "Pt", "Pt", "Pt", "Pt", "Pt", "Pt", "Pt", "Pt", "Pt", "Pt", "Pt", "Pt", "Pt", "Pt", "Pt", "Pt", "Pt", "Pt", "Pt", "Pt", "Pt", "Pt", "Pt", "Pt", "Pt", "Pt", "Pt", "Pt", "Pt", "Pt", "Pt", "Pt", "Pt", "Pt", "Pt", "Pt", "Pt", "Pt", "Pt", "Pt", "Pt", "Pt", "Pt", "Pt", "Pt", "Pt", "Pt", "Pt", "Pt"], "cell": [[11.8194, 0.0, 0.0], [0.0, 11.8194, 0.0], [0.0, 0.0, 11.8194]], "positions": [[0.001142, 0.002503, 0.005775], [0.001142, 1.963697, 1.966969], [1.962336, 0.002503, 1.966969], [1.962336, 1.963697, 0.005775], [0.001142, 0.002503, 3.944979], [0.001142, 1.975866, 5.915475], [1.974504, 0.002503, 5.915475], [1.965153, 1.966515, 3.93774], [0.001142, 0.002503, 7.885971], [0.001142, 1.963697, 9.863981], [1.962336, 0.002503, 9.863981], [1.965153, 1.966515, 7.89321], [0.001142, 3.941707, 0.005775], [0.001142, 5.912203, 1.979138], [1.965153, 3.934468, 1.969787], [1.974504, 5.912203, 0.005775], [0.001142, 3.962263, 3.965535], [0.001142, 5.912203, 5.915475], [1.976226, 3.939048, 5.915475], [1.976226, 5.912203, 3.94232], [0.001142, 3.962263, 7.865415], [0.001142, 5.912203, 9.851812], [1.965153, 3.934468, 9.861163], [1.976226, 5.912203, 7.88863], [0.001142, 7.8827, 0.005775], [0.001142, 9.860709, 1.966969], [1.965153, 7.889938, 1.969787], [1.962336, 9.860709, 0.005775], [0.001142, 7.862143, 3.965535], [0.001142, 9.84854, 5.915475], [1.976226, 7.885358, 5.915475], [1.965153, 9.857892, 3.93774], [0.001142, 7.862143, 7.865415], [0.001142, 9.860709, 9.863981], [1.965153, 7.889938, 9.861163], [1.965153, 9.857892, 7.89321], [3.940345, 0.002503, 0.005775], [3.933107, 1.966515, 1.969787], [5.910842, 0.002503, 1.979138], [5.910842, 1.975866, 0.005775], [3.960902, 0.002503, 3.965535], [3.937686, 1.977588, 5.915475], [5.910842, 0.002503, 5.915475], [5.910842, 1.977588, 3.94232], [3.960902, 0.002503, 7.865415], [3.933107, 1.966515, 9.861163], [5.910842, 0.002503, 9.851812], [5.910842, 1.977588, 7.88863], [3.960902, 3.962263, 0.005775], [3.937686, 5.912203, 1.98086], [5.910842, 3.939048, 1.98086], [5.910842, 5.912203, 0.005775], [3.936405, 3.937767, 3.941039], [3.941596, 5.912203, 5.915475], [5.910842, 3.942958, 5.915475], [5.910842, 5.912203, 3.94623], [3.936405, 3.937767, 7.889911], [3.937686, 5.912203, 9.850091], [5.910842, 3.939048, 9.850091], [5.910842, 5.912203, 7.884721], [3.960902, 7.862143, 0.005775], [3.933107, 9.857892, 1.969787], [5.910842, 7.885358, 1.98086], [5.910842, 9.84854, 0.005775], [3.936405, 7.88664, 3.941039], [3.937686, 9.846819, 5.915475], [5.910842, 7.881449, 5.915475], [5.910842, 9.846819, 3.94232], [3.936405, 7.88664, 7.889911], [3.933107, 9.857892, 9.861163], [5.910842, 7.885358, 9.850091], [5.910842, 9.846819, 7.88863], [7.881338, 0.002503, 0.005775], [7.888577, 1.966515, 1.969787], [9.859347, 0.002503, 1.966969], [9.859347, 1.963697, 0.005775], [7.860782, 0.002503, 3.965535], [7.883997, 1.977588, 5.915475], [9.847179, 0.002503, 5.915475], [9.85653, 1.966515, 3.93774], [7.860782, 0.002503, 7.865415], [7.888577, 1.966515, 9.861163], [9.859347, 0.002503, 9.863981], [9.85653, 1.966515, 7.89321], [7.860782, 3.962263, 0.005775], [7.883997, 5.912203, 1.98086], [9.85653, 3.934468, 1.969787], [9.847179, 5.912203, 0.005775], [7.885278, 3.937767, 3.941039], [7.880087, 5.912203, 5.915475], [9.845457, 3.939048, 5.915475], [9.845457, 5.912203, 3.94232], [7.885278, 3.937767, 7.889911], [7.883997, 5.912203, 9.850091], [9.85653, 3.934468, 9.861163], [9.845457, 5.912203, 7.88863], [7.860782, 7.862143, 0.005775], [7.888577, 9.857892, 1.969787], [9.85653, 7.889938, 1.969787], [9.859347, 9.860709, 0.005775], [7.885278, 7.88664, 3.941039], [7.883997, 9.846819, 5.915475], [9.845457, 7.885358, 5.915475], [9.85653, 9.857892, 3.93774], [7.885278, 7.88664, 7.889911], [7.888577, 9.857892, 9.861163], [9.85653, 7.889938, 9.861163], [9.85653, 9.857892, 7.89321]]}, "relaxed_by_dft_angstrom": {"symbols": ["Sc", "Pt", "Pt", "Pt", "Pt", "Pt", "Pt", "Pt", "Pt", "Pt", "Pt", "Pt", "Pt", "Pt", "Pt", "Pt", "Pt", "Pt", "Pt", "Pt", "Pt", "Pt", "Pt", "Pt", "Pt", "Pt", "Pt", "Pt", "Pt", "Pt", "Pt", "Pt", "Pt", "Pt", "Pt", "Pt", "Pt", "Pt", "Pt", "Pt", "Pt", "Pt", "Pt", "Pt", "Pt", "Pt", "Pt", "Pt", "Pt", "Pt", "Pt", "Pt", "Pt", "Pt", "Pt", "Pt", "Pt", "Pt", "Pt", "Pt", "Pt", "Pt", "Pt", "Pt", "Pt", "Pt", "Pt", "Pt", "Pt", "Pt", "Pt", "Pt", "Pt", "Pt", "Pt", "Pt", "Pt", "Pt", "Pt", "Pt", "Pt", "Pt", "Pt", "Pt", "Pt", "Pt", "Pt", "Pt", "Pt", "Pt", "Pt", "Pt", "Pt", "Pt", "Pt", "Pt", "Pt", "Pt", "Pt", "Pt", "Pt", "Pt", "Pt", "Pt", "Pt", "Pt", "Pt", "Pt"], "cell": [[11.8194, 0.0, 0.0], [0.0, 11.8194, 0.0], [0.0, 0.0, 11.8194]], "positions": [[0.001142, 0.002503, 0.005775], [0.001142, 1.962819, 1.966091], [1.961458, 0.002503, 1.966091], [1.961458, 1.962819, 0.005775], [0.001142, 0.002503, 3.951223], [0.001142, 1.977115, 5.915475], [1.975754, 0.002503, 5.915475], [1.965158, 1.96652, 3.938659], [0.001142, 0.002503, 7.879727], [0.001142, 1.962819, 9.864859], [1.961458, 0.002503, 9.864859], [1.965158, 1.96652, 7.892291], [0.001142, 3.947951, 0.005775], [0.001142, 5.912203, 1.980387], [1.965158, 3.935387, 1.969792], [1.975754, 5.912203, 0.005775], [0.001142, 3.960744, 3.964016], [0.001142, 5.912203, 5.915475], [1.976825, 3.93997, 5.915475], [1.976825, 5.912203, 3.943242], [0.001142, 3.960744, 7.866934], [0.001142, 5.912203, 9.850563], [1.965158, 3.935387, 9.861158], [1.976825, 5.912203, 7.887708], [0.001142, 7.876455, 0.005775], [0.001142, 9.861587, 1.966091], [1.965158, 7.88902, 1.969792], [1.961458, 9.861587, 0.005775], [0.001142, 7.863662, 3.964016], [0.001142, 9.847291, 5.915475], [1.976825, 7.884436, 5.915475], [1.965158, 9.857887, 3.938659], [0.001142, 7.863662, 7.866934], [0.001142, 9.861587, 9.864859], [1.965158, 7.88902, 9.861158], [1.965158, 9.857887, 7.892291], [3.94659, 0.002503, 0.005775], [3.934025, 1.96652, 1.969792], [5.910842, 0.002503, 1.980387], [5.910842, 1.977115, 0.005775], [3.959382, 0.002503, 3.964016], [3.938609, 1.978187, 5.915475], [5.910842, 0.002503, 5.915475], [5.910842, 1.978187, 3.943242], [3.959382, 0.002503, 7.866934], [3.934025, 1.96652, 9.861158], [5.910842, 0.002503, 9.850563], [5.910842, 1.978187, 7.887708], [3.959382, 3.960744, 0.005775], [3.938609, 5.912203, 1.981459], [5.910842, 3.93997, 1.981459], [5.910842, 5.912203, 0.005775], [3.935878, 3.93724, 3.940512], [3.941842, 5.912203, 5.915475], [5.910842, 3.943204, 5.915475], [5.910842, 5.912203, 3.946476], [3.935878, 3.93724, 7.890438], [3.938609, 5.912203, 9.849492], [5.910842, 3.93997, 9.849492], [5.910842, 5.912203, 7.884474], [3.959382, 7.863662, 0.005775], [3.934025, 9.857887, 1.969792], [5.910842, 7.884436, 1.981459], [5.910842, 9.847291, 0.005775], [3.935878, 7.887167, 3.940512], [3.938609, 9.84622, 5.915475], [5.910842, 7.881203, 5.915475], [5.910842, 9.84622, 3.943242], [3.935878, 7.887167, 7.890438], [3.934025, 9.857887, 9.861158], [5.910842, 7.884436, 9.849492], [5.910842, 9.84622, 7.887708], [7.875094, 0.002503, 0.005775], [7.887658, 1.96652, 1.969792], [9.860226, 0.002503, 1.966091], [9.860226, 1.962819, 0.005775], [7.862301, 0.002503, 3.964016], [7.883075, 1.978187, 5.915475], [9.84593, 0.002503, 5.915475], [9.856525, 1.96652, 3.938659], [7.862301, 0.002503, 7.866934], [7.887658, 1.96652, 9.861158], [9.860226, 0.002503, 9.864859], [9.856525, 1.96652, 7.892291], [7.862301, 3.960744, 0.005775], [7.883075, 5.912203, 1.981459], [9.856525, 3.935387, 1.969792], [9.84593, 5.912203, 0.005775], [7.885805, 3.93724, 3.940512], [7.879841, 5.912203, 5.915475], [9.844858, 3.93997, 5.915475], [9.844858, 5.912203, 3.943242], [7.885805, 3.93724, 7.890438], [7.883075, 5.912203, 9.849492], [9.856525, 3.935387, 9.861158], [9.844858, 5.912203, 7.887708], [7.862301, 7.863662, 0.005775], [7.887658, 9.857887, 1.969792], [9.856525, 7.88902, 1.969792], [9.860226, 9.861587, 0.005775], [7.885805, 7.887167, 3.940512], [7.883075, 9.84622, 5.915475], [9.844858, 7.884436, 5.915475], [9.856525, 9.857887, 3.938659], [7.885805, 7.887167, 7.890438], [7.887658, 9.857887, 9.861158], [9.856525, 7.88902, 9.861158], [9.856525, 9.857887, 7.892291]]}}, {"cell": "clean Σ5(210) tilt boundary", "k_mesh": [4, 4, 2], "energy_eV": -1103228.8338448205, "stress_GPa": [[5.284, 0.005, -0.0001], [0.005, 3.7323, -0.0756], [-0.0001, -0.0756, -1.5503]], "total_site_moment_bohr_magnetons": 0.0, "start_made_by": "relaxation in the learned potential PET-OMat", "start_angstrom": {"symbols": ["Pt", "Pt", "Pt", "Pt", "Pt", "Pt", "Pt", "Pt", "Pt", "Pt", "Pt", "Pt", "Pt", "Pt", "Pt", "Pt", "Pt", "Pt", "Pt", "Pt", "Pt", "Pt", "Pt", "Pt", "Pt", "Pt", "Pt", "Pt", "Pt", "Pt", "Pt", "Pt", "Pt", "Pt", "Pt", "Pt", "Pt", "Pt", "Pt", "Pt", "Pt", "Pt", "Pt", "Pt", "Pt", "Pt", "Pt", "Pt", "Pt", "Pt", "Pt", "Pt", "Pt", "Pt", "Pt", "Pt", "Pt", "Pt", "Pt", "Pt", "Pt", "Pt", "Pt", "Pt", "Pt", "Pt", "Pt", "Pt", "Pt", "Pt", "Pt", "Pt", "Pt", "Pt", "Pt", "Pt", "Pt", "Pt", "Pt", "Pt", "Pt", "Pt", "Pt", "Pt", "Pt", "Pt", "Pt", "Pt"], "cell": [[7.8796, 0.0, 0.0], [0.0, 8.809661, 0.0], [1.9699, 1.321449, 20.163874]], "positions": [[4.420425, 8.940608, 15.567156], [6.389138, 1.971275, 16.802819], [4.419363, 3.713237, 17.410833], [4.419332, 9.838997, 18.395701], [6.389177, 2.865525, 19.31274], [0.479443, 7.724606, 0.01131], [2.449308, 0.690646, 0.873755], [4.419154, 2.526835, 1.790793], [4.419123, 8.652595, 2.775661], [2.449347, 1.584896, 3.383676], [2.44816, 7.830054, 4.619339], [2.450258, 1.742711, 14.331318], [4.420389, 3.486267, 13.748027], [2.449947, 5.22453, 12.743186], [2.449637, 2.652631, 11.829232], [4.419395, 4.417099, 10.988842], [8.359043, 1.778086, 10.093247], [2.449191, 3.543902, 9.197652], [4.418948, 5.308371, 8.357262], [4.418639, 2.736472, 7.443308], [2.448196, 4.474734, 6.438467], [2.448428, 1.81346, 5.855177], [6.390325, 4.535777, 15.567156], [8.359038, 6.376106, 16.802819], [6.389263, 8.118067, 17.410833], [6.389232, 5.434167, 18.395701], [8.359077, 7.270356, 19.31274], [2.449343, 3.319776, 0.01131], [4.419208, 5.095476, 0.873755], [6.389054, 6.931665, 1.790793], [6.389023, 4.247765, 2.775661], [4.419247, 5.989726, 3.383676], [4.41806, 3.425224, 4.619339], [4.420158, 6.147541, 14.331318], [6.390289, 7.891098, 13.748027], [4.419847, 9.62936, 12.743186], [4.419537, 7.057461, 11.829232], [6.389295, 8.82193, 10.988842], [2.449343, 6.182916, 10.093247], [4.419091, 7.948732, 9.197652], [6.388848, 0.90354, 8.357262], [6.388539, 7.141302, 7.443308], [4.418096, 8.879565, 6.438467], [4.418328, 6.21829, 5.855177], [8.360225, 8.940608, 15.567156], [2.449338, 1.971275, 16.802819], [8.359163, 3.713237, 17.410833], [8.359132, 9.838997, 18.395701], [2.449377, 2.865525, 19.31274], [4.419243, 7.724606, 0.01131], [6.389108, 0.690646, 0.873755], [0.479354, 2.526835, 1.790793], [0.479323, 8.652595, 2.775661], [6.389147, 1.584896, 3.383676], [6.38796, 7.830054, 4.619339], [6.390058, 1.742711, 14.331318], [8.360189, 3.486267, 13.748027], [6.389747, 5.22453, 12.743186], [6.389437, 2.652631, 11.829232], [8.359195, 4.417099, 10.988842], [4.419243, 1.778086, 10.093247], [6.388991, 3.543902, 9.197652], [8.358748, 5.308371, 8.357262], [8.358439, 2.736472, 7.443308], [6.387996, 4.474734, 6.438467], [6.388228, 1.81346, 5.855177], [2.450525, 4.535777, 15.567156], [4.419238, 6.376106, 16.802819], [2.449463, 8.118067, 17.410833], [2.449432, 5.434167, 18.395701], [4.419277, 7.270356, 19.31274], [6.389143, 3.319776, 0.01131], [0.479408, 5.095476, 0.873755], [2.449254, 6.931665, 1.790793], [2.449223, 4.247765, 2.775661], [0.479447, 5.989726, 3.383676], [0.47826, 3.425224, 4.619339], [8.359958, 6.147541, 14.331318], [2.450489, 7.891098, 13.748027], [8.359647, 9.62936, 12.743186], [8.359337, 7.057461, 11.829232], [2.449495, 8.82193, 10.988842], [6.389143, 6.182916, 10.093247], [8.358891, 7.948732, 9.197652], [2.449048, 0.90354, 8.357262], [2.448739, 7.141302, 7.443308], [8.357896, 8.879565, 6.438467], [8.358128, 6.21829, 5.855177]]}, "relaxed_by_dft_angstrom": {"symbols": ["Pt", "Pt", "Pt", "Pt", "Pt", "Pt", "Pt", "Pt", "Pt", "Pt", "Pt", "Pt", "Pt", "Pt", "Pt", "Pt", "Pt", "Pt", "Pt", "Pt", "Pt", "Pt", "Pt", "Pt", "Pt", "Pt", "Pt", "Pt", "Pt", "Pt", "Pt", "Pt", "Pt", "Pt", "Pt", "Pt", "Pt", "Pt", "Pt", "Pt", "Pt", "Pt", "Pt", "Pt", "Pt", "Pt", "Pt", "Pt", "Pt", "Pt", "Pt", "Pt", "Pt", "Pt", "Pt", "Pt", "Pt", "Pt", "Pt", "Pt", "Pt", "Pt", "Pt", "Pt", "Pt", "Pt", "Pt", "Pt", "Pt", "Pt", "Pt", "Pt", "Pt", "Pt", "Pt", "Pt", "Pt", "Pt", "Pt", "Pt", "Pt", "Pt", "Pt", "Pt", "Pt", "Pt", "Pt", "Pt"], "cell": [[7.8796, 0.0, 0.0], [0.0, 8.809661, 0.0], [1.9699, 1.321449, 20.163874]], "positions": [[4.418885, 8.900562, 15.565268], [6.38922, 1.964491, 16.80086], [4.419169, 3.714616, 17.413106], [4.419176, 9.846449, 18.402788], [6.389084, 2.867283, 19.309547], [0.479443, 7.724607, 0.01131], [2.449401, 0.688888, 0.876948], [4.41931, 2.519383, 1.783707], [4.419316, 8.651215, 2.773388], [2.449265, 1.59168, 3.385634], [2.449701, 7.8701, 4.621226], [2.449333, 1.714236, 14.336395], [4.419274, 3.464528, 13.737968], [2.449259, 5.21137, 12.732208], [2.449268, 2.638514, 11.83629], [4.41917, 4.408812, 10.97956], [8.359043, 1.778085, 10.093247], [2.449416, 3.552189, 9.206934], [4.419317, 5.322488, 8.350204], [4.419327, 2.749631, 7.454286], [2.449311, 4.496473, 6.448527], [2.449353, 1.841935, 5.8501], [6.388785, 4.495732, 15.565268], [8.35912, 6.369321, 16.80086], [6.389069, 8.119447, 17.413106], [6.389076, 5.441619, 18.402788], [8.358984, 7.272113, 19.309547], [2.449343, 3.319776, 0.01131], [4.419301, 5.093718, 0.876948], [6.38921, 6.924213, 1.783707], [6.389216, 4.246385, 2.773388], [4.419165, 5.99651, 3.385634], [4.419601, 3.465269, 4.621226], [4.419233, 6.119067, 14.336395], [6.389174, 7.869359, 13.737968], [4.419159, 9.616201, 12.732208], [4.419168, 7.043344, 11.83629], [6.38907, 8.813643, 10.97956], [2.449343, 6.182916, 10.093247], [4.419316, 7.95702, 9.206934], [6.389217, 0.917657, 8.350204], [6.389227, 7.154462, 7.454286], [4.419211, 8.901304, 6.448527], [4.419253, 6.246765, 5.8501], [8.358685, 8.900562, 15.565268], [2.44942, 1.964491, 16.80086], [8.358969, 3.714616, 17.413106], [8.358976, 9.846449, 18.402788], [2.449284, 2.867283, 19.309547], [4.419243, 7.724607, 0.01131], [6.389201, 0.688888, 0.876948], [0.47951, 2.519383, 1.783707], [0.479516, 8.651215, 2.773388], [6.389065, 1.59168, 3.385634], [6.389501, 7.8701, 4.621226], [6.389133, 1.714236, 14.336395], [8.359074, 3.464528, 13.737968], [6.389059, 5.21137, 12.732208], [6.389068, 2.638514, 11.83629], [8.35897, 4.408812, 10.97956], [4.419243, 1.778085, 10.093247], [6.389216, 3.552189, 9.206934], [8.359117, 5.322488, 8.350204], [8.359127, 2.749631, 7.454286], [6.389111, 4.496473, 6.448527], [6.389153, 1.841935, 5.8501], [2.448985, 4.495732, 15.565268], [4.41932, 6.369321, 16.80086], [2.449269, 8.119447, 17.413106], [2.449276, 5.441619, 18.402788], [4.419184, 7.272113, 19.309547], [6.389143, 3.319776, 0.01131], [0.479501, 5.093718, 0.876948], [2.44941, 6.924213, 1.783707], [2.449416, 4.246385, 2.773388], [0.479365, 5.99651, 3.385634], [0.479801, 3.465269, 4.621226], [8.359033, 6.119067, 14.336395], [2.449374, 7.869359, 13.737968], [8.358959, 9.616201, 12.732208], [8.358968, 7.043344, 11.83629], [2.44927, 8.813643, 10.97956], [6.389143, 6.182916, 10.093247], [8.359116, 7.95702, 9.206934], [2.449417, 0.917657, 8.350204], [2.449427, 7.154462, 7.454286], [8.359011, 8.901304, 6.448527], [8.359053, 6.246765, 5.8501]]}}, {"cell": "Σ5(210) tilt boundary with one Sc", "site": "in place of one Pt, 0.4 Å from site 4, 15 neighbours at 2.73–3.51 Å and the next at 3.95", "energy_from_the_grain_eV": -0.275, "k_mesh": [4, 4, 2], "energy_eV": -1092837.3354437272, "stress_GPa": [[4.2543, 0.0105, -0.0132], [0.0105, 2.9239, -0.1006], [-0.0132, -0.1006, -1.4157]], "total_site_moment_bohr_magnetons": 0.0, "start_made_by": "relaxation in the learned potential PET-OMat", "start_angstrom": {"symbols": ["Pt", "Pt", "Pt", "Pt", "Pt", "Pt", "Pt", "Pt", "Pt", "Pt", "Pt", "Pt", "Pt", "Pt", "Pt", "Pt", "Pt", "Pt", "Pt", "Pt", "Pt", "Pt", "Pt", "Pt", "Pt", "Pt", "Pt", "Pt", "Pt", "Pt", "Pt", "Pt", "Pt", "Pt", "Pt", "Pt", "Pt", "Pt", "Pt", "Pt", "Pt", "Pt", "Pt", "Pt", "Pt", "Pt", "Pt", "Pt", "Pt", "Pt", "Pt", "Pt", "Pt", "Pt", "Pt", "Pt", "Pt", "Pt", "Pt", "Pt", "Pt", "Pt", "Pt", "Pt", "Pt", "Pt", "Pt", "Pt", "Pt", "Pt", "Pt", "Pt", "Pt", "Pt", "Pt", "Pt", "Pt", "Pt", "Pt", "Pt", "Pt", "Pt", "Pt", "Pt", "Pt", "Pt", "Sc", "Pt"], "cell": [[7.8796, 0.0, 0.0], [0.0, 8.809661, 0.0], [1.9699, 1.321449, 20.163874]], "positions": [[4.419743, 8.902595, 15.576777], [6.393027, 1.836589, 16.835699], [4.422311, 3.584665, 17.423152], [4.422173, 9.731162, 18.431086], [6.392215, 2.754596, 19.343695], [0.482729, 7.610506, 0.027105], [2.443382, 0.571679, 0.913129], [4.421252, 2.388153, 1.827769], [4.421394, 8.537649, 2.761306], [2.431084, 1.44018, 3.454256], [2.49867, 7.738873, 4.587308], [2.445149, 1.835207, 14.361316], [4.416678, 3.594053, 13.748095], [2.447074, 5.338719, 12.740454], [2.431393, 2.751006, 11.872306], [4.416492, 4.525954, 11.004004], [8.356558, 1.891124, 10.097522], [2.42437, 3.652738, 9.254955], [4.418082, 5.420078, 8.394521], [4.419104, 2.838431, 7.577545], [2.433096, 4.615304, 6.54219], [2.557063, 2.040593, 5.878274], [6.388694, 4.4936, 15.571797], [8.360595, 6.231643, 16.80759], [6.390908, 7.989378, 17.419407], [6.390442, 5.320189, 18.414002], [8.370279, 7.153802, 19.311593], [2.450642, 3.196331, 0.021216], [4.422782, 4.96028, 0.865964], [6.402785, 6.795663, 1.784876], [6.414897, 4.104544, 2.760639], [4.421854, 5.875608, 3.353056], [4.422417, 3.53214, 4.57133], [4.415533, 6.269083, 14.327479], [6.3883, 8.000646, 13.715102], [4.416411, 9.725246, 12.749463], [4.416496, 7.163862, 11.804941], [6.397793, 8.936827, 10.952485], [2.438065, 6.322917, 10.07241], [4.416923, 8.08904, 9.163852], [6.401754, 1.014078, 8.317999], [6.388139, 7.277564, 7.410918], [4.413856, 8.979179, 6.370067], [4.417157, 6.260548, 5.844784], [8.357482, 8.903624, 15.585264], [2.453225, 1.833639, 16.831241], [8.362189, 3.584622, 17.425147], [8.362058, 9.73064, 18.432246], [2.452936, 2.752289, 19.332261], [4.422002, 7.60608, 0.025168], [6.40087, 0.571506, 0.912138], [0.482093, 2.374738, 1.805758], [0.479913, 8.499324, 2.842429], [6.410518, 1.442391, 3.4523], [6.338221, 7.742595, 4.589942], [6.385327, 1.834713, 14.364564], [8.355548, 3.593165, 13.752718], [6.385801, 5.338926, 12.740872], [6.401535, 2.750431, 11.874232], [8.35624, 4.537594, 11.004361], [4.417248, 1.892998, 10.155614], [6.410095, 3.652631, 9.255909], [8.356014, 5.452055, 8.374106], [8.356834, 2.811991, 7.453023], [6.400663, 4.611501, 6.538359], [6.279185, 2.031569, 5.878473], [2.448843, 4.492205, 15.569973], [4.424326, 6.23142, 16.801293], [2.453022, 7.987376, 17.407813], [2.453835, 5.319842, 18.410366], [4.415026, 7.154638, 19.310625], [6.39441, 3.196416, 0.020815], [0.483202, 4.96763, 0.886286], [2.440953, 6.795361, 1.784473], [2.429249, 4.1026, 2.761511], [0.483315, 5.840165, 3.414312], [0.477882, 3.317139, 4.628702], [8.356348, 6.267717, 14.338866], [2.444444, 8.001034, 13.714553], [8.355625, 9.724843, 12.748399], [8.356107, 7.162326, 11.822952], [2.43505, 8.937437, 10.952048], [6.395609, 6.322714, 10.072623], [8.356635, 8.105246, 9.121893], [2.432967, 1.015164, 8.316871], [2.44571, 7.277233, 7.411401], [8.362946, 9.022434, 6.147138], [8.35542, 6.317488, 5.85473]]}, "relaxed_by_dft_angstrom": {"symbols": ["Pt", "Pt", "Pt", "Pt", "Pt", "Pt", "Pt", "Pt", "Pt", "Pt", "Pt", "Pt", "Pt", "Pt", "Pt", "Pt", "Pt", "Pt", "Pt", "Pt", "Pt", "Pt", "Pt", "Pt", "Pt", "Pt", "Pt", "Pt", "Pt", "Pt", "Pt", "Pt", "Pt", "Pt", "Pt", "Pt", "Pt", "Pt", "Pt", "Pt", "Pt", "Pt", "Pt", "Pt", "Pt", "Pt", "Pt", "Pt", "Pt", "Pt", "Pt", "Pt", "Pt", "Pt", "Pt", "Pt", "Pt", "Pt", "Pt", "Pt", "Pt", "Pt", "Pt", "Pt", "Pt", "Pt", "Pt", "Pt", "Pt", "Pt", "Pt", "Pt", "Pt", "Pt", "Pt", "Pt", "Pt", "Pt", "Pt", "Pt", "Pt", "Pt", "Pt", "Pt", "Pt", "Pt", "Sc", "Pt"], "cell": [[7.8796, 0.0, 0.0], [0.0, 8.809661, 0.0], [1.9699, 1.321449, 20.163874]], "positions": [[4.41928, 8.877927, 15.575777], [6.392916, 1.824716, 16.830815], [4.420584, 3.576985, 17.42941], [4.421378, 9.729989, 18.434361], [6.391283, 2.756081, 19.335117], [0.482199, 7.621179, 0.038728], [2.444506, 0.587098, 0.907199], [4.421262, 2.402437, 1.814463], [4.421055, 8.536164, 2.77558], [2.445852, 1.43894, 3.448774], [2.498146, 7.704673, 4.585285], [2.445938, 1.833681, 14.355463], [4.41838, 3.600741, 13.753932], [2.442328, 5.340808, 12.745223], [2.430864, 2.752593, 11.875292], [4.417016, 4.526058, 11.016056], [8.356591, 1.89236, 10.092486], [2.418755, 3.644941, 9.259955], [4.417318, 5.415223, 8.414244], [4.417629, 2.834781, 7.575012], [2.446847, 4.616334, 6.56715], [2.553747, 2.049726, 5.876993], [6.389386, 4.476652, 15.582936], [8.360776, 6.225425, 16.809016], [6.389042, 7.985031, 17.429677], [6.389722, 5.323044, 18.419022], [8.369559, 7.158049, 19.313856], [2.449009, 3.204072, 0.023019], [4.421067, 4.977675, 0.867011], [6.397524, 6.815253, 1.796357], [6.423644, 4.118294, 2.752665], [4.421072, 5.856803, 3.371841], [4.42075, 3.446489, 4.508323], [4.415485, 6.26859, 14.322324], [6.389132, 8.006324, 13.711296], [4.41776, 9.732157, 12.74884], [4.41711, 7.166518, 11.80463], [6.398594, 8.944303, 10.94993], [2.439159, 6.326745, 10.073463], [4.417301, 8.0908, 9.157926], [6.398299, 1.009625, 8.305051], [6.391692, 7.281711, 7.404749], [4.417445, 8.988792, 6.353238], [4.417757, 6.261965, 5.862028], [8.359481, 8.882268, 15.589854], [2.451831, 1.823174, 16.826214], [8.362313, 3.578745, 17.434061], [8.362516, 9.729127, 18.436467], [2.452125, 2.755543, 19.325751], [4.421515, 7.615798, 0.034382], [6.398752, 0.586815, 0.907346], [0.481543, 2.385434, 1.806699], [0.480434, 8.524893, 2.843981], [6.396122, 1.439259, 3.449356], [6.339449, 7.706588, 4.58696], [6.387349, 1.833836, 14.358952], [8.356229, 3.600741, 13.765975], [6.391397, 5.34167, 12.746509], [6.40311, 2.753188, 11.876984], [8.356442, 4.537038, 11.011483], [4.417379, 1.89807, 10.153922], [6.415592, 3.644895, 9.260023], [8.356676, 5.445173, 8.389379], [8.357741, 2.802685, 7.444527], [6.387564, 4.615906, 6.566207], [6.283053, 2.048738, 5.877913], [2.449454, 4.471594, 15.577027], [4.423715, 6.223025, 16.799406], [2.454027, 7.982775, 17.418682], [2.453994, 5.322289, 18.41473], [4.413758, 7.158904, 19.311713], [6.394465, 3.204615, 0.022827], [0.482515, 4.985216, 0.884577], [2.444829, 6.816, 1.796011], [2.418321, 4.118738, 2.753524], [0.481285, 5.854217, 3.418111], [0.479148, 3.314132, 4.612365], [8.357196, 6.273279, 14.337619], [2.445172, 8.0069, 13.708913], [8.355938, 9.73221, 12.747113], [8.356535, 7.169823, 11.815649], [2.43535, 8.944165, 10.949567], [6.394852, 6.326614, 10.073723], [8.356999, 8.113578, 9.113041], [2.436358, 1.009598, 8.304669], [2.443325, 7.281751, 7.404441], [8.358401, 9.019551, 6.085607], [8.357272, 6.29316, 5.870429]]}}, {"cell": "Σ5(210) tilt boundary with one Sc", "site": "in place of one Pt, 0.0 Å from site 3, 12 neighbours at 2.84–2.96 Å and the next at 3.88", "energy_from_the_grain_eV": -0.217, "k_mesh": [4, 4, 2], "energy_eV": -1092837.2716346963, "stress_GPa": [[4.5565, -0.0008, -0.0021], [-0.0008, 3.339, 0.1335], [-0.0021, 0.1335, -2.1604]], "total_site_moment_bohr_magnetons": 0.0, "start_made_by": "relaxation in the learned potential PET-OMat", "start_angstrom": {"symbols": ["Pt", "Pt", "Pt", "Pt", "Pt", "Pt", "Pt", "Pt", "Pt", "Pt", "Pt", "Pt", "Pt", "Pt", "Pt", "Pt", "Pt", "Pt", "Pt", "Pt", "Pt", "Pt", "Pt", "Pt", "Pt", "Pt", "Pt", "Pt", "Pt", "Pt", "Pt", "Pt", "Pt", "Pt", "Pt", "Pt", "Pt", "Pt", "Pt", "Pt", "Pt", "Pt", "Pt", "Pt", "Pt", "Pt", "Pt", "Pt", "Pt", "Pt", "Pt", "Pt", "Pt", "Pt", "Sc", "Pt", "Pt", "Pt", "Pt", "Pt", "Pt", "Pt", "Pt", "Pt", "Pt", "Pt", "Pt", "Pt", "Pt", "Pt", "Pt", "Pt", "Pt", "Pt", "Pt", "Pt", "Pt", "Pt", "Pt", "Pt", "Pt", "Pt", "Pt", "Pt", "Pt", "Pt", "Pt", "Pt"], "cell": [[7.8796, 0.0, 0.0], [0.0, 8.809661, 0.0], [1.9699, 1.321449, 20.163874]], "positions": [[4.416813, 8.915248, 15.572574], [6.38517, 2.019919, 16.793939], [4.420758, 3.777836, 17.426596], [4.421224, 9.899235, 18.392187], [6.410876, 2.932108, 19.292742], [0.478239, 7.786997, 0.003498], [2.45112, 0.772814, 0.822813], [4.428943, 2.566903, 1.779138], [4.433239, 8.709988, 2.762076], [2.452346, 1.621273, 3.374971], [2.448633, 7.866028, 4.624431], [2.44548, 1.676931, 14.336379], [4.415709, 3.425591, 13.754068], [2.448928, 5.175572, 12.737658], [2.447746, 2.604999, 11.839889], [4.420408, 4.371546, 10.99477], [8.344298, 1.739662, 10.116921], [2.447706, 3.513912, 9.221815], [4.432519, 5.279028, 8.362419], [4.430293, 2.683337, 7.458312], [2.447877, 4.366519, 6.488017], [2.448219, 1.745116, 5.856047], [6.389602, 4.507555, 15.577343], [8.360966, 6.42351, 16.793031], [6.393915, 8.175668, 17.412236], [6.394874, 5.506865, 18.405111], [8.361578, 7.327475, 19.300728], [2.451448, 3.386157, 0.007938], [4.432421, 5.154881, 0.884669], [6.390912, 6.997511, 1.810505], [6.390549, 4.361169, 2.789419], [4.371603, 6.069514, 3.377938], [4.444387, 3.505729, 4.630257], [4.41139, 6.079968, 14.351289], [6.385882, 7.828087, 13.761226], [4.417322, 9.577948, 12.744238], [4.419156, 7.004238, 11.852215], [6.386934, 8.766203, 11.000586], [2.448499, 6.139481, 10.100151], [4.425538, 7.914936, 9.224012], [6.388162, 0.871659, 8.361769], [6.38754, 7.12029, 7.425067], [4.42439, 8.827686, 6.468345], [4.365696, 6.17733, 5.873994], [8.35774, 8.915527, 15.566201], [2.459569, 2.017767, 16.79214], [8.361514, 3.768863, 17.416394], [8.36141, 9.895186, 18.387437], [2.432556, 2.932348, 19.291231], [4.424999, 7.786919, 0.003531], [6.392225, 0.743955, 0.867455], [0.473953, 2.566407, 1.779461], [0.469266, 8.709445, 2.762728], [6.390707, 1.652213, 3.370586], [6.390006, 7.884793, 4.622992], [6.387676, 1.677428, 14.34011], [8.358051, 3.425874, 13.752307], [6.385424, 5.169452, 12.757409], [6.387139, 2.602622, 11.848135], [8.353904, 4.371796, 10.995169], [4.431128, 1.739637, 10.116937], [6.387523, 3.510008, 9.215478], [8.342641, 5.279285, 8.363433], [8.345425, 2.683103, 7.457821], [6.387784, 4.474643, 6.454326], [6.387064, 1.763039, 5.85083], [2.445918, 4.50085, 15.574679], [4.42355, 6.42812, 16.807231], [2.448541, 8.173814, 17.411883], [2.448007, 5.507673, 18.404265], [4.421514, 7.329018, 19.319041], [6.391807, 3.38509, 0.020471], [0.470567, 5.155124, 0.885105], [2.451262, 7.007315, 1.762228], [2.45022, 4.247249, 2.759787], [0.529776, 6.069529, 3.378753], [0.452295, 3.50565, 4.630311], [8.361732, 6.08228, 14.342704], [2.448531, 7.83055, 13.747845], [8.35681, 9.576818, 12.742036], [8.356104, 7.003463, 11.849503], [2.448115, 8.772293, 10.997869], [6.38701, 6.135659, 10.120365], [8.350158, 7.915201, 9.223655], [2.448104, 0.898768, 8.404803], [2.448443, 7.126269, 7.486206], [8.351423, 8.827393, 6.467631], [8.409807, 6.176634, 5.875458]]}, "relaxed_by_dft_angstrom": {"symbols": ["Pt", "Pt", "Pt", "Pt", "Pt", "Pt", "Pt", "Pt", "Pt", "Pt", "Pt", "Pt", "Pt", "Pt", "Pt", "Pt", "Pt", "Pt", "Pt", "Pt", "Pt", "Pt", "Pt", "Pt", "Pt", "Pt", "Pt", "Pt", "Pt", "Pt", "Pt", "Pt", "Pt", "Pt", "Pt", "Pt", "Pt", "Pt", "Pt", "Pt", "Pt", "Pt", "Pt", "Pt", "Pt", "Pt", "Pt", "Pt", "Pt", "Pt", "Pt", "Pt", "Pt", "Pt", "Sc", "Pt", "Pt", "Pt", "Pt", "Pt", "Pt", "Pt", "Pt", "Pt", "Pt", "Pt", "Pt", "Pt", "Pt", "Pt", "Pt", "Pt", "Pt", "Pt", "Pt", "Pt", "Pt", "Pt", "Pt", "Pt", "Pt", "Pt", "Pt", "Pt", "Pt", "Pt", "Pt", "Pt"], "cell": [[7.8796, 0.0, 0.0], [0.0, 8.809661, 0.0], [1.9699, 1.321449, 20.163874]], "positions": [[4.418155, 8.910819, 15.572652], [6.389089, 2.015321, 16.799717], [4.419404, 3.772318, 17.414713], [4.420363, 9.897411, 18.390501], [6.40816, 2.932796, 19.29138], [0.476513, 7.789781, 0.005667], [2.450804, 0.778285, 0.821958], [4.428201, 2.574609, 1.771628], [4.43147, 8.730443, 2.758806], [2.451122, 1.647284, 3.375423], [2.44992, 7.899624, 4.627872], [2.446136, 1.668226, 14.339459], [4.418179, 3.417669, 13.754424], [2.448718, 5.175203, 12.738636], [2.447823, 2.603746, 11.843014], [4.421041, 4.371223, 10.995849], [8.344376, 1.740822, 10.124031], [2.447881, 3.514308, 9.223048], [4.428752, 5.277299, 8.364286], [4.426856, 2.678334, 7.461451], [2.44861, 4.362327, 6.48103], [2.447808, 1.736145, 5.863204], [6.389479, 4.49833, 15.56681], [8.359606, 6.416405, 16.7991], [6.393364, 8.172385, 17.414653], [6.391127, 5.503563, 18.401384], [8.360367, 7.326327, 19.306688], [2.450644, 3.387648, -0.000106], [4.427735, 5.160756, 0.887125], [6.390651, 7.00867, 1.81138], [6.390202, 4.363549, 2.781219], [4.380053, 6.087088, 3.380986], [4.437563, 3.4977, 4.621416], [4.412447, 6.073397, 14.351628], [6.384738, 7.820266, 13.762294], [4.418474, 9.57338, 12.747584], [4.420969, 7.00324, 11.849423], [6.387421, 8.765089, 11.002774], [2.448331, 6.140146, 10.101402], [4.427311, 7.917147, 9.221809], [6.387612, 0.875244, 8.36959], [6.388441, 7.116355, 7.42283], [4.42795, 8.823822, 6.471678], [4.370081, 6.170567, 5.878536], [8.358982, 8.899469, 15.560781], [2.453059, 2.0118, 16.795642], [8.361068, 3.768752, 17.410516], [8.361173, 9.891569, 18.388914], [2.434007, 2.932357, 19.28885], [4.425671, 7.790362, 0.0058], [6.391308, 0.755348, 0.865101], [0.474048, 2.574072, 1.77066], [0.47062, 8.730238, 2.758671], [6.391396, 1.66729, 3.372938], [6.389218, 7.871003, 4.62218], [6.388831, 1.665581, 14.346745], [8.357144, 3.419324, 13.750868], [6.386823, 5.16943, 12.756426], [6.387161, 2.602947, 11.852712], [8.353987, 4.370949, 10.995888], [4.430706, 1.741307, 10.124491], [6.387829, 3.511368, 9.214647], [8.34699, 5.277104, 8.364346], [8.348959, 2.678269, 7.461448], [6.388225, 4.456393, 6.456543], [6.387618, 1.756659, 5.85633], [2.448247, 4.493891, 15.564097], [4.422288, 6.425488, 16.808781], [2.447099, 8.170306, 17.413896], [2.450654, 5.504518, 18.399977], [4.421209, 7.330818, 19.319815], [6.39122, 3.390001, 0.01197], [0.474062, 5.160677, 0.887116], [2.450969, 7.020622, 1.767945], [2.450511, 4.271878, 2.753248], [0.521387, 6.086981, 3.380772], [0.461828, 3.497398, 4.620692], [8.363108, 6.077697, 14.345782], [2.450883, 7.824479, 13.749377], [8.356335, 9.572135, 12.745939], [8.354433, 7.001978, 11.847483], [2.447748, 8.769958, 11.001689], [6.387277, 6.135459, 10.113584], [8.348312, 7.916977, 9.221315], [2.448015, 0.895096, 8.412077], [2.447971, 7.122615, 7.483997], [8.347961, 8.823813, 6.470059], [8.406422, 6.170048, 5.878206]]}}, {"cell": "Σ5(210) tilt boundary with one Sc", "site": "in place of one Pt, 0.2 Å from site 5, 11 neighbours at 2.73–2.99 Å and the next at 3.45", "energy_from_the_grain_eV": -0.17, "k_mesh": [4, 4, 2], "energy_eV": -1092837.2303434026, "stress_GPa": [[4.4088, 0.0071, -0.0024], [0.0071, 3.04, 0.3784], [-0.0024, 0.3784, -1.5882]], "total_site_moment_bohr_magnetons": 0.0, "start_made_by": "relaxation in the learned potential PET-OMat", "start_angstrom": {"symbols": ["Pt", "Pt", "Pt", "Pt", "Pt", "Pt", "Pt", "Pt", "Pt", "Pt", "Pt", "Pt", "Pt", "Pt", "Pt", "Pt", "Pt", "Pt", "Pt", "Pt", "Pt", "Pt", "Pt", "Pt", "Pt", "Pt", "Pt", "Pt", "Pt", "Pt", "Pt", "Pt", "Pt", "Pt", "Pt", "Pt", "Pt", "Pt", "Pt", "Pt", "Pt", "Pt", "Pt", "Pt", "Pt", "Pt", "Sc", "Pt", "Pt", "Pt", "Pt", "Pt", "Pt", "Pt", "Pt", "Pt", "Pt", "Pt", "Pt", "Pt", "Pt", "Pt", "Pt", "Pt", "Pt", "Pt", "Pt", "Pt", "Pt", "Pt", "Pt", "Pt", "Pt", "Pt", "Pt", "Pt", "Pt", "Pt", "Pt", "Pt", "Pt", "Pt", "Pt", "Pt", "Pt", "Pt", "Pt", "Pt"], "cell": [[7.8796, 0.0, 0.0], [0.0, 8.809661, 0.0], [1.9699, 1.321449, 20.163874]], "positions": [[4.418652, 8.748283, 15.547784], [6.317345, 1.812066, 16.806983], [4.420943, 3.592887, 17.43662], [4.420545, 9.740286, 18.483908], [6.396446, 2.753867, 19.304164], [0.464402, 7.620372, 0.046111], [2.451575, 0.572348, 0.935488], [4.428236, 2.399987, 1.773056], [4.429151, 8.545555, 2.804706], [2.452377, 1.497717, 3.416707], [2.449357, 7.842422, 4.626499], [2.447815, 1.859864, 14.337628], [4.416811, 3.606258, 13.716989], [2.437199, 5.322274, 12.754992], [2.440209, 2.748399, 11.834731], [4.416641, 4.513968, 10.986209], [8.357538, 1.880166, 10.087105], [2.448085, 3.645263, 9.205913], [4.418527, 5.404234, 8.35481], [4.420847, 2.83, 7.4579], [2.448691, 4.575877, 6.440664], [2.448511, 1.925467, 5.863488], [6.331389, 4.503268, 15.593775], [8.361089, 6.233696, 16.816544], [6.40416, 7.99557, 17.445508], [6.38971, 5.326488, 18.402633], [8.36162, 7.136944, 19.325618], [2.452071, 3.203835, 0.003056], [4.431051, 4.972821, 0.877138], [6.391472, 6.81105, 1.808672], [6.391492, 4.14399, 2.773204], [4.414974, 5.885592, 3.397592], [4.417478, 3.431179, 4.610955], [4.416568, 6.288015, 14.309704], [6.423884, 8.015771, 13.716728], [4.417138, 9.72481, 12.750207], [4.417035, 7.149108, 11.818604], [6.387055, 8.920927, 10.977335], [2.440023, 6.278101, 10.096721], [4.417685, 8.045632, 9.207023], [6.386632, 0.998367, 8.353072], [6.387835, 7.227847, 7.459246], [4.4118, 8.975203, 6.448918], [4.42346, 6.318099, 5.84803], [8.356771, 9.053801, 15.603024], [2.524415, 1.813138, 16.806199], [8.360997, 3.565179, 17.303873], [8.361335, 9.750119, 18.411097], [2.446993, 2.754538, 19.303984], [4.439216, 7.62068, 0.045667], [6.391801, 0.578874, 0.888218], [0.475095, 2.400059, 1.773208], [0.473642, 8.545737, 2.80478], [6.391351, 1.508984, 3.401391], [6.389601, 7.869741, 4.638349], [6.384648, 1.861073, 14.338453], [8.356297, 3.618827, 13.818838], [6.395773, 5.321951, 12.754013], [6.393717, 2.747958, 11.834981], [8.356934, 4.508541, 10.992724], [4.417118, 1.876461, 10.095963], [6.387064, 3.645174, 9.206561], [8.357122, 5.403871, 8.349668], [8.355357, 2.830266, 7.455149], [6.387707, 4.566778, 6.435087], [6.387156, 1.907875, 5.854531], [2.505427, 4.500608, 15.593258], [4.421679, 6.253154, 16.80924], [2.438022, 7.995833, 17.445061], [2.4528, 5.327058, 18.402452], [4.421909, 7.189408, 19.343211], [6.391597, 3.175087, -0.042689], [0.473732, 4.972755, 0.877201], [2.452371, 6.813144, 1.803871], [2.451683, 4.129186, 2.743111], [0.48979, 5.886213, 3.396688], [0.481212, 3.430385, 4.610102], [8.355433, 6.276907, 14.355845], [2.409303, 8.015372, 13.717481], [8.356115, 9.752017, 12.73284], [8.356585, 7.147958, 11.836496], [2.446808, 8.920733, 10.978849], [6.394889, 6.277754, 10.096636], [8.357317, 8.048907, 9.203832], [2.449116, 0.996489, 8.354796], [2.448804, 7.225202, 7.456168], [8.364165, 8.975352, 6.447765], [8.352248, 6.316511, 5.846422]]}, "relaxed_by_dft_angstrom": {"symbols": ["Pt", "Pt", "Pt", "Pt", "Pt", "Pt", "Pt", "Pt", "Pt", "Pt", "Pt", "Pt", "Pt", "Pt", "Pt", "Pt", "Pt", "Pt", "Pt", "Pt", "Pt", "Pt", "Pt", "Pt", "Pt", "Pt", "Pt", "Pt", "Pt", "Pt", "Pt", "Pt", "Pt", "Pt", "Pt", "Pt", "Pt", "Pt", "Pt", "Pt", "Pt", "Pt", "Pt", "Pt", "Pt", "Pt", "Sc", "Pt", "Pt", "Pt", "Pt", "Pt", "Pt", "Pt", "Pt", "Pt", "Pt", "Pt", "Pt", "Pt", "Pt", "Pt", "Pt", "Pt", "Pt", "Pt", "Pt", "Pt", "Pt", "Pt", "Pt", "Pt", "Pt", "Pt", "Pt", "Pt", "Pt", "Pt", "Pt", "Pt", "Pt", "Pt", "Pt", "Pt", "Pt", "Pt", "Pt", "Pt"], "cell": [[7.8796, 0.0, 0.0], [0.0, 8.809661, 0.0], [1.9699, 1.321449, 20.163874]], "positions": [[4.418819, 8.722162, 15.542052], [6.32444, 1.805614, 16.805], [4.420391, 3.579265, 17.443759], [4.420981, 9.741464, 18.48812], [6.392081, 2.757179, 19.300675], [0.462046, 7.627458, 0.051578], [2.45087, 0.579605, 0.937634], [4.425756, 2.408639, 1.778024], [4.429387, 8.556046, 2.811964], [2.449488, 1.503305, 3.415876], [2.451226, 7.827266, 4.624877], [2.453414, 1.858356, 14.336037], [4.41792, 3.606149, 13.718364], [2.433765, 5.315808, 12.755649], [2.439308, 2.740976, 11.832871], [4.417532, 4.506643, 10.987471], [8.357669, 1.879878, 10.084252], [2.447188, 3.645613, 9.2032], [4.417446, 5.404115, 8.359577], [4.420522, 2.833473, 7.453996], [2.445899, 4.576613, 6.435853], [2.450415, 1.920743, 5.863727], [6.324259, 4.507287, 15.590739], [8.36103, 6.249176, 16.82191], [6.392556, 7.992765, 17.457332], [6.397768, 5.321833, 18.399765], [8.360691, 7.1437, 19.32464], [2.451208, 3.209525, 0.006275], [4.428402, 4.978276, 0.87224], [6.391022, 6.828738, 1.809928], [6.389699, 4.147195, 2.767939], [4.423648, 5.893249, 3.392522], [4.414397, 3.43411, 4.612961], [4.416997, 6.279723, 14.305593], [6.420149, 8.017182, 13.710802], [4.418097, 9.72592, 12.747044], [4.417172, 7.143359, 11.816127], [6.388727, 8.917121, 10.976021], [2.439606, 6.277556, 10.097075], [4.418113, 8.046036, 9.207733], [6.387817, 1.00007, 8.354006], [6.387134, 7.228726, 7.460204], [4.413711, 8.975786, 6.449219], [4.423292, 6.313133, 5.849976], [8.358807, 9.035323, 15.603363], [2.517112, 1.80498, 16.804574], [8.360217, 3.56177, 17.277444], [8.360409, 9.759616, 18.418257], [2.449355, 2.756732, 19.299932], [4.440136, 7.627661, 0.051898], [6.39083, 0.589352, 0.888315], [0.476463, 2.408619, 1.775882], [0.472226, 8.552903, 2.812312], [6.392823, 1.509677, 3.39741], [6.387976, 7.86816, 4.651284], [6.381992, 1.858552, 14.336577], [8.358008, 3.615939, 13.827073], [6.401232, 5.316178, 12.756401], [6.395761, 2.741042, 11.833815], [8.357176, 4.503212, 10.994694], [4.41729, 1.876602, 10.090542], [6.388251, 3.646135, 9.204735], [8.357667, 5.404565, 8.352131], [8.355404, 2.83262, 7.450458], [6.390042, 4.569525, 6.43389], [6.38579, 1.912073, 5.852582], [2.514948, 4.506584, 15.590214], [4.421136, 6.23071, 16.814174], [2.448942, 7.992607, 17.457138], [2.444314, 5.321777, 18.399424], [4.421167, 7.190455, 19.34386], [6.390845, 3.174134, -0.042952], [0.473929, 4.97796, 0.871295], [2.451021, 6.821904, 1.81358], [2.451787, 4.141372, 2.752486], [0.478731, 5.889191, 3.390949], [0.485247, 3.426055, 4.608575], [8.357428, 6.28365, 14.356413], [2.415308, 8.01764, 13.710528], [8.356972, 9.747333, 12.734424], [8.357664, 7.14191, 11.837245], [2.446176, 8.91719, 10.976693], [6.395431, 6.276541, 10.098367], [8.357088, 8.047492, 9.20216], [2.447696, 0.995907, 8.35478], [2.448827, 7.227606, 7.453359], [8.362459, 8.977371, 6.445072], [8.352499, 6.316069, 5.845172]]}}, {"cell": "clean Σ9(221) tilt boundary", "k_mesh": [4, 4, 2], "energy_eV": -1203525.8249037806, "stress_GPa": [[3.3946, -0.0, -0.0], [-0.0, 2.3259, 0.1208], [-0.0, 0.1208, -1.2792]], "total_site_moment_bohr_magnetons": 0.0, "start_made_by": "relaxation in the learned potential PET-OMat", "start_angstrom": {"symbols": ["Pt", "Pt", "Pt", "Pt", "Pt", "Pt", "Pt", "Pt", "Pt", "Pt", "Pt", "Pt", "Pt", "Pt", "Pt", "Pt", "Pt", "Pt", "Pt", "Pt", "Pt", "Pt", "Pt", "Pt", "Pt", "Pt", "Pt", "Pt", "Pt", "Pt", "Pt", "Pt", "Pt", "Pt", "Pt", "Pt", "Pt", "Pt", "Pt", "Pt", "Pt", "Pt", "Pt", "Pt", "Pt", "Pt", "Pt", "Pt", "Pt", "Pt", "Pt", "Pt", "Pt", "Pt", "Pt", "Pt", "Pt", "Pt", "Pt", "Pt", "Pt", "Pt", "Pt", "Pt", "Pt", "Pt", "Pt", "Pt", "Pt", "Pt", "Pt", "Pt", "Pt", "Pt", "Pt", "Pt", "Pt", "Pt", "Pt", "Pt", "Pt", "Pt", "Pt", "Pt", "Pt", "Pt", "Pt", "Pt", "Pt", "Pt", "Pt", "Pt", "Pt", "Pt", "Pt", "Pt"], "cell": [[8.357578, -0.0, -0.0], [-0.0, 8.357578, -0.0], [0.0, -0.835758, 21.700238]], "positions": [[0.687233, 4.968288, 16.364785], [2.080163, 0.817056, 17.518938], [0.687233, 3.093377, 18.173391], [2.080163, 5.440417, 18.677649], [0.687233, -0.65236, 19.332204], [2.080163, 1.646918, 20.132494], [0.687233, 4.044079, 20.742742], [2.080163, 6.387118, 21.317211], [0.687233, 1.113119, 0.409642], [2.080163, 3.456158, 0.984111], [0.687233, 5.853319, 1.594359], [2.080163, 8.152597, 2.394649], [0.687233, 2.059821, 3.049204], [2.080163, 4.40686, 3.553462], [0.687233, 6.683182, 4.207915], [2.080163, 2.531949, 5.362068], [2.080163, 7.262632, 15.732146], [0.687233, 1.244306, 15.19602], [2.080163, 3.504013, 14.542173], [0.687233, 5.818249, 13.769785], [2.080163, -0.184557, 13.14174], [0.687233, 2.145994, 12.554243], [2.080163, 4.441418, 11.825982], [0.687233, 6.758152, 11.163267], [2.080163, 0.742085, 10.563586], [0.687233, 3.058819, 9.900871], [2.080163, 5.354244, 9.17261], [0.687233, 7.684794, 8.585113], [2.080163, 1.681988, 7.957068], [0.687233, 3.996224, 7.18468], [2.080163, 6.255931, 6.530833], [0.687233, 0.237605, 5.994707], [3.473093, 4.968288, 16.364785], [4.866022, 0.817056, 17.518938], [3.473093, 3.093377, 18.173391], [4.866022, 5.440417, 18.677649], [3.473093, -0.65236, 19.332204], [4.866022, 1.646918, 20.132494], [3.473093, 4.044079, 20.742742], [4.866022, 6.387118, 21.317211], [3.473093, 1.113119, 0.409642], [4.866022, 3.456158, 0.984111], [3.473093, 5.853319, 1.594359], [4.866022, 8.152597, 2.394649], [3.473093, 2.059821, 3.049204], [4.866022, 4.40686, 3.553462], [3.473093, 6.683182, 4.207915], [4.866022, 2.531949, 5.362068], [4.866022, 7.262632, 15.732146], [3.473093, 1.244306, 15.19602], [4.866022, 3.504013, 14.542173], [3.473093, 5.818249, 13.769785], [4.866022, -0.184557, 13.14174], [3.473093, 2.145994, 12.554243], [4.866022, 4.441418, 11.825982], [3.473093, 6.758152, 11.163267], [4.866022, 0.742085, 10.563586], [3.473093, 3.058819, 9.900871], [4.866022, 5.354244, 9.17261], [3.473093, 7.684794, 8.585113], [4.866022, 1.681988, 7.957068], [3.473093, 3.996224, 7.18468], [4.866022, 6.255931, 6.530833], [3.473093, 0.237605, 5.994707], [6.258952, 4.968288, 16.364785], [7.651882, 0.817056, 17.518938], [6.258952, 3.093377, 18.173391], [7.651882, 5.440417, 18.677649], [6.258952, -0.65236, 19.332204], [7.651882, 1.646918, 20.132494], [6.258952, 4.044079, 20.742742], [7.651882, 6.387118, 21.317211], [6.258952, 1.113119, 0.409642], [7.651882, 3.456158, 0.984111], [6.258952, 5.853319, 1.594359], [7.651882, 8.152597, 2.394649], [6.258952, 2.059821, 3.049204], [7.651882, 4.40686, 3.553462], [6.258952, 6.683182, 4.207915], [7.651882, 2.531949, 5.362068], [7.651882, 7.262632, 15.732146], [6.258952, 1.244306, 15.19602], [7.651882, 3.504013, 14.542173], [6.258952, 5.818249, 13.769785], [7.651882, -0.184557, 13.14174], [6.258952, 2.145994, 12.554243], [7.651882, 4.441418, 11.825982], [6.258952, 6.758152, 11.163267], [7.651882, 0.742085, 10.563586], [6.258952, 3.058819, 9.900871], [7.651882, 5.354244, 9.17261], [6.258952, 7.684794, 8.585113], [7.651882, 1.681988, 7.957068], [6.258952, 3.996224, 7.18468], [7.651882, 6.255931, 6.530833], [6.258952, 0.237605, 5.994707]]}, "relaxed_by_dft_angstrom": {"symbols": ["Pt", "Pt", "Pt", "Pt", "Pt", "Pt", "Pt", "Pt", "Pt", "Pt", "Pt", "Pt", "Pt", "Pt", "Pt", "Pt", "Pt", "Pt", "Pt", "Pt", "Pt", "Pt", "Pt", "Pt", "Pt", "Pt", "Pt", "Pt", "Pt", "Pt", "Pt", "Pt", "Pt", "Pt", "Pt", "Pt", "Pt", "Pt", "Pt", "Pt", "Pt", "Pt", "Pt", "Pt", "Pt", "Pt", "Pt", "Pt", "Pt", "Pt", "Pt", "Pt", "Pt", "Pt", "Pt", "Pt", "Pt", "Pt", "Pt", "Pt", "Pt", "Pt", "Pt", "Pt", "Pt", "Pt", "Pt", "Pt", "Pt", "Pt", "Pt", "Pt", "Pt", "Pt", "Pt", "Pt", "Pt", "Pt", "Pt", "Pt", "Pt", "Pt", "Pt", "Pt", "Pt", "Pt", "Pt", "Pt", "Pt", "Pt", "Pt", "Pt", "Pt", "Pt", "Pt", "Pt"], "cell": [[8.357578, 0.0, 0.0], [0.0, 8.357578, 0.0], [0.0, -0.835758, 21.700238]], "positions": [[0.687233, 4.967512, 16.358728], [2.080163, 0.787674, 17.532526], [0.687233, 3.085748, 18.166855], [2.080163, 5.41784, 18.670108], [0.687233, -0.672473, 19.336219], [2.080163, 1.645806, 20.129926], [0.687233, 4.046754, 20.746951], [2.080163, 6.384783, 21.322869], [0.687233, 1.115454, 0.403984], [2.080163, 3.453483, 0.979902], [0.687233, 5.854431, 1.596927], [2.080163, 8.172711, 2.390634], [0.687233, 2.082397, 3.056745], [2.080163, 4.414489, 3.559998], [0.687233, 6.712563, 4.194327], [2.080163, 2.532725, 5.368125], [2.080163, 7.266, 15.711458], [0.687233, 1.245569, 15.215263], [2.080163, 3.506523, 14.548405], [0.687233, 5.819234, 13.757438], [2.080163, -0.182701, 13.127717], [0.687233, 2.153963, 12.572871], [2.080163, 4.440197, 11.824924], [0.687233, 6.74884, 11.146258], [2.080163, 0.751398, 10.580595], [0.687233, 3.06004, 9.901929], [2.080163, 5.346274, 9.153982], [0.687233, 7.682938, 8.599136], [2.080163, 1.681003, 7.969415], [0.687233, 3.993714, 7.178448], [2.080163, 6.254669, 6.51159], [0.687233, 0.234237, 6.015395], [3.473093, 4.967512, 16.358728], [4.866022, 0.787674, 17.532526], [3.473093, 3.085748, 18.166855], [4.866022, 5.41784, 18.670108], [3.473093, -0.672473, 19.336219], [4.866022, 1.645806, 20.129926], [3.473093, 4.046754, 20.746951], [4.866022, 6.384783, 21.322869], [3.473093, 1.115454, 0.403984], [4.866022, 3.453483, 0.979902], [3.473093, 5.854431, 1.596927], [4.866022, 8.172711, 2.390634], [3.473093, 2.082397, 3.056745], [4.866022, 4.414489, 3.559998], [3.473093, 6.712563, 4.194327], [4.866022, 2.532725, 5.368125], [4.866022, 7.266, 15.711458], [3.473093, 1.245569, 15.215263], [4.866022, 3.506523, 14.548405], [3.473093, 5.819234, 13.757438], [4.866022, -0.182701, 13.127717], [3.473093, 2.153963, 12.572871], [4.866022, 4.440197, 11.824924], [3.473093, 6.74884, 11.146258], [4.866022, 0.751398, 10.580595], [3.473093, 3.06004, 9.901929], [4.866022, 5.346274, 9.153982], [3.473093, 7.682938, 8.599136], [4.866022, 1.681003, 7.969415], [3.473093, 3.993714, 7.178448], [4.866022, 6.254669, 6.51159], [3.473093, 0.234237, 6.015395], [6.258952, 4.967512, 16.358728], [7.651882, 0.787674, 17.532526], [6.258952, 3.085748, 18.166855], [7.651882, 5.41784, 18.670108], [6.258952, -0.672473, 19.336219], [7.651882, 1.645806, 20.129926], [6.258952, 4.046754, 20.746951], [7.651882, 6.384783, 21.322869], [6.258952, 1.115454, 0.403984], [7.651882, 3.453483, 0.979902], [6.258952, 5.854431, 1.596927], [7.651882, 8.172711, 2.390634], [6.258952, 2.082397, 3.056745], [7.651882, 4.414489, 3.559998], [6.258952, 6.712563, 4.194327], [7.651882, 2.532725, 5.368125], [7.651882, 7.266, 15.711458], [6.258952, 1.245569, 15.215263], [7.651882, 3.506523, 14.548405], [6.258952, 5.819234, 13.757438], [7.651882, -0.182701, 13.127717], [6.258952, 2.153963, 12.572871], [7.651882, 4.440197, 11.824924], [6.258952, 6.74884, 11.146258], [7.651882, 0.751398, 10.580595], [6.258952, 3.06004, 9.901929], [7.651882, 5.346274, 9.153982], [6.258952, 7.682938, 8.599136], [7.651882, 1.681003, 7.969415], [6.258952, 3.993714, 7.178448], [7.651882, 6.254669, 6.51159], [6.258952, 0.234237, 6.015395]]}}, {"cell": "Σ9(221) tilt boundary with one Sc", "site": "in place of one Pt, 0.1 Å from site 8, with like sites only 2.78 Å apart, 12 neighbours at 2.70–2.83 Å and the next at 3.85", "energy_from_the_grain_eV": -0.315, "k_mesh": [4, 4, 2], "energy_eV": -1193134.365551873, "stress_GPa": [[3.0629, -0.0, -0.0], [-0.0, 1.8766, -0.0434], [-0.0, -0.0434, -1.5037]], "total_site_moment_bohr_magnetons": 0.0, "start_made_by": "relaxation in the learned potential PET-OMat", "start_angstrom": {"symbols": ["Pt", "Pt", "Pt", "Pt", "Pt", "Pt", "Pt", "Pt", "Pt", "Pt", "Pt", "Pt", "Pt", "Pt", "Pt", "Pt", "Pt", "Pt", "Pt", "Pt", "Pt", "Pt", "Pt", "Pt", "Pt", "Pt", "Pt", "Pt", "Pt", "Pt", "Pt", "Pt", "Pt", "Pt", "Pt", "Pt", "Pt", "Pt", "Pt", "Pt", "Pt", "Pt", "Pt", "Pt", "Pt", "Pt", "Pt", "Pt", "Pt", "Pt", "Pt", "Pt", "Pt", "Pt", "Pt", "Pt", "Pt", "Pt", "Pt", "Pt", "Pt", "Pt", "Pt", "Pt", "Pt", "Pt", "Pt", "Pt", "Pt", "Pt", "Sc", "Pt", "Pt", "Pt", "Pt", "Pt", "Pt", "Pt", "Pt", "Pt", "Pt", "Pt", "Pt", "Pt", "Pt", "Pt", "Pt", "Pt", "Pt", "Pt", "Pt", "Pt", "Pt", "Pt", "Pt", "Pt"], "cell": [[8.357578, 0.0, 0.0], [0.0, 8.357578, 0.0], [0.0, -0.835758, 21.700238]], "positions": [[0.69544, 4.947839, 16.347311], [2.081107, 0.788991, 17.540424], [0.670027, 3.089807, 18.175404], [2.081107, 5.38517, 18.684612], [0.712661, -0.675637, 19.362385], [2.081107, 1.680491, 20.14076], [0.646367, 4.06617, 20.739283], [2.081107, 6.394264, 21.344731], [0.701383, 1.172154, 0.436822], [2.081107, 3.506666, 0.990116], [0.683688, 5.859949, 1.595968], [2.081107, 8.160789, 2.397979], [0.697156, 2.044085, 3.095661], [2.081107, 4.412933, 3.564781], [0.682162, 6.70818, 4.205869], [2.081107, 2.562915, 5.388907], [2.081107, 7.257848, 15.724446], [0.68591, 1.2336, 15.22214], [2.081107, 3.485651, 14.537984], [0.689212, 5.81225, 13.762055], [2.081107, -0.188365, 13.136352], [0.687309, 2.14503, 12.573263], [2.081107, 4.435671, 11.828608], [0.688124, 6.748153, 11.154583], [2.081107, 0.748933, 10.583776], [0.688326, 3.060075, 9.905926], [2.081107, 5.351488, 9.164225], [0.688676, 7.688881, 8.602899], [2.081107, 1.684735, 7.973271], [0.686192, 4.004085, 7.189611], [2.081107, 6.266181, 6.519554], [0.688662, 0.247192, 6.012181], [3.466774, 4.947839, 16.347311], [4.852285, 0.775209, 17.54808], [3.492187, 3.089807, 18.175404], [4.873453, 5.472394, 18.652772], [3.449553, -0.675637, 19.362385], [4.872191, 1.656963, 20.139354], [3.515847, 4.06617, 20.739283], [4.877172, 6.386621, 21.317705], [3.460831, 1.172154, 0.436822], [4.878198, 3.492949, 0.965521], [3.478526, 5.859949, 1.595968], [4.873564, 8.159679, 2.387021], [3.465058, 2.044085, 3.095661], [4.866148, 4.418472, 3.547354], [3.480053, 6.70818, 4.205869], [4.875153, 2.550355, 5.37051], [4.862418, 7.257243, 15.723686], [3.476305, 1.2336, 15.22214], [4.869227, 3.492139, 14.549315], [3.473002, 5.81225, 13.762055], [4.866549, -0.188578, 13.136211], [3.474905, 2.14503, 12.573263], [4.866558, 4.435085, 11.830721], [3.47409, 6.748153, 11.154583], [4.866154, 0.751292, 10.586584], [3.473888, 3.060075, 9.905926], [4.866816, 5.348991, 9.165319], [3.473538, 7.688881, 8.602899], [4.865824, 1.68842, 7.972867], [3.476023, 4.004085, 7.189611], [4.865321, 6.269485, 6.532411], [3.473552, 0.247192, 6.012181], [6.259896, 4.974887, 16.34136], [7.667507, 0.775209, 17.54808], [6.259896, 3.091283, 18.137468], [7.646339, 5.472394, 18.652772], [6.259896, -0.646691, 19.358049], [7.647601, 1.656963, 20.139354], [6.259896, 4.05142, 20.664981], [7.642621, 6.386621, 21.317705], [6.259896, 1.130416, 0.406823], [7.641595, 3.492949, 0.965521], [6.259896, 5.859923, 1.584075], [7.646229, 8.159679, 2.387021], [6.259896, 2.088726, 3.037311], [7.653644, 4.418472, 3.547354], [6.259896, 6.721974, 4.236626], [7.644639, 2.550355, 5.37051], [7.657375, 7.257243, 15.723686], [6.259896, 1.228171, 15.22716], [7.650566, 3.492139, 14.549315], [6.259896, 5.815905, 13.756106], [7.653243, -0.188578, 13.136211], [6.259896, 2.146279, 12.577898], [7.653235, 4.435085, 11.830721], [6.259896, 6.748542, 11.154684], [7.653638, 0.751292, 10.586584], [6.259896, 3.059672, 9.907515], [7.652976, 5.348991, 9.165319], [6.259896, 7.689173, 8.613732], [7.653968, 1.68842, 7.972867], [6.259896, 4.003359, 7.185919], [7.654472, 6.269485, 6.532411], [6.259896, 0.250973, 6.033893]]}, "relaxed_by_dft_angstrom": {"symbols": ["Pt", "Pt", "Pt", "Pt", "Pt", "Pt", "Pt", "Pt", "Pt", "Pt", "Pt", "Pt", "Pt", "Pt", "Pt", "Pt", "Pt", "Pt", "Pt", "Pt", "Pt", "Pt", "Pt", "Pt", "Pt", "Pt", "Pt", "Pt", "Pt", "Pt", "Pt", "Pt", "Pt", "Pt", "Pt", "Pt", "Pt", "Pt", "Pt", "Pt", "Pt", "Pt", "Pt", "Pt", "Pt", "Pt", "Pt", "Pt", "Pt", "Pt", "Pt", "Pt", "Pt", "Pt", "Pt", "Pt", "Pt", "Pt", "Pt", "Pt", "Pt", "Pt", "Pt", "Pt", "Pt", "Pt", "Pt", "Pt", "Pt", "Pt", "Sc", "Pt", "Pt", "Pt", "Pt", "Pt", "Pt", "Pt", "Pt", "Pt", "Pt", "Pt", "Pt", "Pt", "Pt", "Pt", "Pt", "Pt", "Pt", "Pt", "Pt", "Pt", "Pt", "Pt", "Pt", "Pt"], "cell": [[8.357578, 0.0, 0.0], [0.0, 8.357578, 0.0], [0.0, -0.835758, 21.700238]], "positions": [[0.691079, 4.941235, 16.355588], [2.081107, 0.794986, 17.530395], [0.679154, 3.085182, 18.18163], [2.081107, 5.388032, 18.690177], [0.708123, -0.671371, 19.349903], [2.081107, 1.664771, 20.142235], [0.653158, 4.060251, 20.74511], [2.081107, 6.398915, 21.339012], [0.700694, 1.168844, 0.438501], [2.081107, 3.51476, 0.990349], [0.686564, 5.871019, 1.600021], [2.081107, 8.156713, 2.400383], [0.697639, 2.039354, 3.090044], [2.081107, 4.414767, 3.561376], [0.680774, 6.706848, 4.214147], [2.081107, 2.561328, 5.38267], [2.081107, 7.24945, 15.72805], [0.687017, 1.228954, 15.21342], [2.081107, 3.486685, 14.539802], [0.688121, 5.808612, 13.766316], [2.081107, -0.190432, 13.137826], [0.687307, 2.14429, 12.569834], [2.081107, 4.43556, 11.830232], [0.687614, 6.749289, 11.157738], [2.081107, 0.748429, 10.580714], [0.687821, 3.061597, 9.904412], [2.081107, 5.352621, 9.168409], [0.688956, 7.690482, 8.603006], [2.081107, 1.68934, 7.971549], [0.687093, 4.007301, 7.186273], [2.081107, 6.271049, 6.525425], [0.688594, 0.252467, 6.012343], [3.471135, 4.941235, 16.355588], [4.856018, 0.794452, 17.536523], [3.48306, 3.085182, 18.18163], [4.865044, 5.468474, 18.669349], [3.454091, -0.671371, 19.349903], [4.871788, 1.653874, 20.143401], [3.509056, 4.060251, 20.74511], [4.878535, 6.382539, 21.31231], [3.46152, 1.168844, 0.438501], [4.876741, 3.495684, 0.969123], [3.47565, 5.871019, 1.600021], [4.87386, 8.153475, 2.381674], [3.464575, 2.039354, 3.090044], [4.859022, 4.418002, 3.54234], [3.481441, 6.706848, 4.214147], [4.876118, 2.552174, 5.36702], [4.86097, 7.256411, 15.725967], [3.475197, 1.228954, 15.21342], [4.871255, 3.491365, 14.55402], [3.474094, 5.808612, 13.766316], [4.866301, -0.189895, 13.136187], [3.474907, 2.14429, 12.569834], [4.866501, 4.434912, 11.831703], [3.4746, 6.749289, 11.157738], [4.866993, 0.751417, 10.582098], [3.474393, 3.061597, 9.904412], [4.866697, 5.351988, 9.167441], [3.473258, 7.690482, 8.603006], [4.86677, 1.692069, 7.968608], [3.475121, 4.007301, 7.186273], [4.864475, 6.273297, 6.536911], [3.47362, 0.252467, 6.012343], [6.259896, 4.986766, 16.359404], [7.663774, 0.794452, 17.536523], [6.259896, 3.092521, 18.142181], [7.654748, 5.468474, 18.669349], [6.259896, -0.641535, 19.34896], [7.648004, 1.653874, 20.143401], [6.259896, 4.036734, 20.667496], [7.641257, 6.382539, 21.31231], [6.259896, 1.123675, 0.407519], [7.643051, 3.495684, 0.969123], [6.259896, 5.855274, 1.579852], [7.645932, 8.153475, 2.381674], [6.259896, 2.083932, 3.033837], [7.66077, 4.418002, 3.54234], [6.259896, 6.710832, 4.238261], [7.643674, 2.552174, 5.36702], [7.658822, 7.256411, 15.725967], [6.259896, 1.225903, 15.217387], [7.648537, 3.491365, 14.55402], [6.259896, 5.81207, 13.762424], [7.653492, -0.189895, 13.136187], [6.259896, 2.146552, 12.57454], [7.653291, 4.434912, 11.831703], [6.259896, 6.749625, 11.158097], [7.652799, 0.751417, 10.582098], [6.259896, 3.062328, 9.905021], [7.653095, 5.351988, 9.167441], [6.259896, 7.691859, 8.609538], [7.653022, 1.692069, 7.968608], [6.259896, 4.009489, 7.183794], [7.655317, 6.273297, 6.536911], [6.259896, 0.253255, 6.02488]]}}, {"cell": "Σ9(221) tilt boundary with one Sc", "site": "in place of one Pt, 0.3 Å from site 3, with like sites only 2.79 Å apart, 11 neighbours at 2.63–3.05 Å and the next at 3.60", "energy_from_the_grain_eV": -0.085, "k_mesh": [4, 4, 2], "energy_eV": -1193134.136061441, "stress_GPa": [[2.9302, -0.0, -0.0], [-0.0, 1.8148, -0.0682], [-0.0, -0.0682, -1.3421]], "total_site_moment_bohr_magnetons": 0.0, "start_made_by": "relaxation in the learned potential PET-OMat", "start_angstrom": {"symbols": ["Pt", "Pt", "Pt", "Pt", "Pt", "Pt", "Pt", "Pt", "Pt", "Pt", "Pt", "Pt", "Pt", "Pt", "Pt", "Pt", "Pt", "Pt", "Pt", "Pt", "Pt", "Pt", "Pt", "Pt", "Pt", "Pt", "Pt", "Pt", "Pt", "Pt", "Pt", "Pt", "Pt", "Pt", "Pt", "Pt", "Pt", "Pt", "Pt", "Pt", "Pt", "Pt", "Pt", "Pt", "Pt", "Pt", "Pt", "Pt", "Pt", "Pt", "Pt", "Pt", "Pt", "Pt", "Pt", "Pt", "Pt", "Pt", "Pt", "Pt", "Pt", "Pt", "Pt", "Pt", "Pt", "Pt", "Pt", "Pt", "Pt", "Pt", "Pt", "Pt", "Pt", "Pt", "Pt", "Pt", "Pt", "Pt", "Pt", "Pt", "Pt", "Pt", "Pt", "Pt", "Pt", "Pt", "Pt", "Pt", "Pt", "Pt", "Pt", "Pt", "Pt", "Pt", "Pt", "Sc"], "cell": [[8.357578, 0.0, 0.0], [0.0, 8.357578, 0.0], [0.0, -0.835758, 21.700238]], "positions": [[0.68606, 4.950078, 16.362252], [2.081107, 0.793688, 17.541747], [0.688607, 3.080716, 18.181714], [2.081107, 5.418882, 18.668382], [0.686778, -0.675582, 19.340161], [2.081107, 1.633372, 20.147408], [0.690757, 4.043594, 20.745148], [2.081107, 6.384373, 21.323622], [0.687438, 1.09698, 0.431783], [2.081107, 3.434703, 0.990009], [0.691274, 5.850831, 1.586707], [2.081107, 8.138212, 2.41087], [0.694903, 2.026445, 3.099976], [2.081107, 4.395104, 3.551328], [0.685324, 6.685811, 4.221845], [2.081107, 2.565308, 5.413208], [2.081107, 7.260606, 15.7368], [0.687366, 1.240313, 15.219909], [2.081107, 3.501065, 14.558503], [0.684551, 5.827979, 13.777011], [2.081107, -0.174865, 13.150169], [0.685565, 2.162316, 12.572714], [2.081107, 4.465096, 11.863702], [0.684348, 6.77431, 11.169306], [2.081107, 0.759134, 10.599146], [0.691605, 3.076077, 9.933022], [2.081107, 5.377904, 9.204106], [0.687563, 7.706827, 8.598093], [2.081107, 1.669723, 7.994017], [0.70674, 4.001545, 7.269985], [2.081107, 6.281568, 6.539536], [0.651142, 0.266034, 6.008911], [3.476154, 4.950078, 16.362252], [4.869407, 0.792214, 17.534857], [3.473607, 3.080716, 18.181714], [4.867583, 5.415244, 18.665699], [3.475437, -0.675582, 19.340161], [4.869562, 1.625531, 20.139746], [3.471458, 4.043594, 20.745148], [4.866792, 6.385166, 21.325268], [3.474776, 1.09698, 0.431783], [4.866842, 3.419849, 0.96011], [3.47094, 5.850831, 1.586707], [4.878114, 8.140564, 2.447318], [3.467312, 2.026445, 3.099976], [4.838907, 4.374801, 3.46747], [3.47689, 6.685811, 4.221845], [4.82687, 2.669446, 5.404684], [4.865183, 7.261166, 15.726135], [3.474848, 1.240313, 15.219909], [4.867569, 3.500107, 14.541157], [3.477664, 5.827979, 13.777011], [4.869428, -0.167243, 13.133576], [3.476649, 2.162316, 12.572714], [4.872238, 4.460628, 11.826274], [3.477866, 6.77431, 11.169306], [4.874772, 0.761393, 10.550908], [3.470609, 3.076077, 9.933022], [4.875466, 5.39838, 9.171176], [3.474651, 7.706827, 8.598093], [4.888292, 1.685132, 7.926356], [3.455475, 4.001545, 7.269985], [4.871601, 6.323048, 6.524769], [3.511072, 0.266034, 6.008911], [6.259896, 4.952493, 16.351172], [7.650386, 0.792214, 17.534857], [6.259896, 3.082677, 18.170889], [7.652209, 5.415244, 18.665699], [6.259896, -0.678868, 19.341707], [7.65023, 1.625531, 20.139746], [6.259896, 4.038795, 20.736844], [7.653001, 6.385166, 21.325268], [6.259896, 1.093145, 0.45358], [7.652951, 3.419849, 0.96011], [6.259896, 5.847293, 1.569415], [7.641679, 8.140564, 2.447318], [6.259896, 2.038034, 3.148791], [7.680886, 4.374801, 3.46747], [6.259896, 6.545947, 4.205651], [7.692922, 2.669446, 5.404684], [7.65461, 7.261166, 15.726135], [6.259896, 1.23973, 15.210564], [7.652224, 3.500107, 14.541157], [6.259896, 5.824664, 13.771735], [7.650365, -0.167243, 13.133576], [6.259896, 2.163469, 12.546778], [7.647555, 4.460628, 11.826274], [6.259896, 6.776582, 11.166087], [7.64502, 0.761393, 10.550908], [6.259896, 3.078609, 9.873266], [7.644326, 5.39838, 9.171176], [6.259896, 7.736613, 8.504453], [7.631501, 1.685132, 7.926356], [6.259896, 4.058809, 7.189639], [7.648191, 6.323048, 6.524769], [6.259896, 0.364172, 5.696524]]}, "relaxed_by_dft_angstrom": {"symbols": ["Pt", "Pt", "Pt", "Pt", "Pt", "Pt", "Pt", "Pt", "Pt", "Pt", "Pt", "Pt", "Pt", "Pt", "Pt", "Pt", "Pt", "Pt", "Pt", "Pt", "Pt", "Pt", "Pt", "Pt", "Pt", "Pt", "Pt", "Pt", "Pt", "Pt", "Pt", "Pt", "Pt", "Pt", "Pt", "Pt", "Pt", "Pt", "Pt", "Pt", "Pt", "Pt", "Pt", "Pt", "Pt", "Pt", "Pt", "Pt", "Pt", "Pt", "Pt", "Pt", "Pt", "Pt", "Pt", "Pt", "Pt", "Pt", "Pt", "Pt", "Pt", "Pt", "Pt", "Pt", "Pt", "Pt", "Pt", "Pt", "Pt", "Pt", "Pt", "Pt", "Pt", "Pt", "Pt", "Pt", "Pt", "Pt", "Pt", "Pt", "Pt", "Pt", "Pt", "Pt", "Pt", "Pt", "Pt", "Pt", "Pt", "Pt", "Pt", "Pt", "Pt", "Pt", "Pt", "Sc"], "cell": [[8.357578, 0.0, 0.0], [0.0, 8.357578, 0.0], [0.0, -0.835758, 21.700238]], "positions": [[0.687801, 4.95603, 16.367712], [2.081107, 0.80117, 17.536755], [0.688712, 3.082622, 18.181398], [2.081107, 5.41854, 18.674463], [0.686727, -0.673212, 19.336777], [2.081107, 1.633226, 20.144239], [0.688284, 4.039688, 20.747576], [2.081107, 6.379832, 21.322931], [0.690055, 1.095432, 0.427516], [2.081107, 3.435184, 0.988278], [0.689653, 5.845135, 1.5896], [2.081107, 8.13094, 2.410305], [0.699593, 2.032096, 3.08729], [2.081107, 4.397387, 3.55431], [0.684548, 6.67678, 4.226572], [2.081107, 2.554727, 5.4081], [2.081107, 7.262166, 15.737282], [0.68792, 1.240143, 15.212707], [2.081107, 3.502889, 14.556875], [0.682626, 5.829403, 13.782306], [2.081107, -0.173191, 13.149931], [0.684185, 2.158356, 12.56725], [2.081107, 4.465742, 11.871805], [0.684717, 6.771935, 11.171223], [2.081107, 0.749472, 10.59151], [0.691224, 3.074589, 9.94061], [2.081107, 5.372366, 9.211258], [0.684376, 7.703478, 8.590856], [2.081107, 1.669817, 7.997126], [0.708095, 4.001866, 7.270741], [2.081107, 6.285754, 6.551443], [0.652291, 0.263753, 6.008035], [3.474413, 4.95603, 16.367712], [4.869354, 0.803967, 17.529939], [3.473503, 3.082622, 18.181398], [4.868199, 5.419016, 18.671313], [3.475487, -0.673212, 19.336777], [4.868611, 1.627921, 20.142362], [3.47393, 4.039688, 20.747576], [4.866052, 6.384823, 21.322945], [3.472159, 1.095432, 0.427516], [4.867641, 3.419037, 0.974201], [3.472561, 5.845135, 1.5896], [4.873758, 8.142078, 2.433265], [3.462621, 2.032096, 3.08729], [4.849818, 4.383833, 3.485762], [3.477666, 6.67678, 4.226572], [4.817861, 2.664416, 5.399397], [4.866963, 7.260854, 15.732439], [3.474294, 1.240143, 15.212707], [4.867591, 3.499588, 14.544737], [3.479589, 5.829403, 13.782306], [4.868685, -0.17, 13.13159], [3.478029, 2.158356, 12.56725], [4.872885, 4.460192, 11.832585], [3.477497, 6.771935, 11.171223], [4.876924, 0.754974, 10.53985], [3.47099, 3.074589, 9.94061], [4.876743, 5.397007, 9.177546], [3.477838, 7.703478, 8.590856], [4.887197, 1.689873, 7.925545], [3.454119, 4.001866, 7.270741], [4.872558, 6.321017, 6.528691], [3.509923, 0.263753, 6.008035], [6.259896, 4.951672, 16.356905], [7.650438, 0.803967, 17.529939], [6.259896, 3.08696, 18.177818], [7.651593, 5.419016, 18.671313], [6.259896, -0.671999, 19.336043], [7.651181, 1.627921, 20.142362], [6.259896, 4.033117, 20.739809], [7.65374, 6.384823, 21.322945], [6.259896, 1.094585, 0.443588], [7.652152, 3.419037, 0.974201], [6.259896, 5.844523, 1.559226], [7.646035, 8.142078, 2.433265], [6.259896, 2.031924, 3.150626], [7.669974, 4.383833, 3.485762], [6.259896, 6.575211, 4.190321], [7.701931, 2.664416, 5.399397], [7.652829, 7.260854, 15.732439], [6.259896, 1.234004, 15.200547], [7.652202, 3.499588, 14.544737], [6.259896, 5.824272, 13.778608], [7.651107, -0.17, 13.13159], [6.259896, 2.159811, 12.542289], [7.646908, 4.460192, 11.832585], [6.259896, 6.775372, 11.165007], [7.642868, 0.754974, 10.53985], [6.259896, 3.082434, 9.875976], [7.64305, 5.397007, 9.177546], [6.259896, 7.731661, 8.483321], [7.632595, 1.689873, 7.925545], [6.259896, 4.059577, 7.18582], [7.647235, 6.321017, 6.528691], [6.259896, 0.372909, 5.704546]]}}, {"cell": "Σ9(221) tilt boundary with one Sc", "site": "in place of one Pt, 0.0 Å from site 5, with like sites only 2.76 Å apart, 12 neighbours at 2.75–2.86 Å and the next at 3.81", "energy_from_the_grain_eV": -0.068, "k_mesh": [4, 4, 2], "energy_eV": -1193134.119515701, "stress_GPa": [[2.9677, -0.0, -0.0], [-0.0, 1.6774, 0.2444], [-0.0, 0.2444, -1.378]], "total_site_moment_bohr_magnetons": 0.0, "start_made_by": "relaxation in the learned potential PET-OMat", "start_angstrom": {"symbols": ["Pt", "Pt", "Pt", "Pt", "Pt", "Pt", "Pt", "Pt", "Pt", "Pt", "Pt", "Pt", "Pt", "Pt", "Pt", "Pt", "Pt", "Pt", "Pt", "Pt", "Pt", "Pt", "Pt", "Pt", "Pt", "Pt", "Pt", "Pt", "Pt", "Pt", "Pt", "Pt", "Pt", "Pt", "Pt", "Pt", "Pt", "Pt", "Pt", "Pt", "Sc", "Pt", "Pt", "Pt", "Pt", "Pt", "Pt", "Pt", "Pt", "Pt", "Pt", "Pt", "Pt", "Pt", "Pt", "Pt", "Pt", "Pt", "Pt", "Pt", "Pt", "Pt", "Pt", "Pt", "Pt", "Pt", "Pt", "Pt", "Pt", "Pt", "Pt", "Pt", "Pt", "Pt", "Pt", "Pt", "Pt", "Pt", "Pt", "Pt", "Pt", "Pt", "Pt", "Pt", "Pt", "Pt", "Pt", "Pt", "Pt", "Pt", "Pt", "Pt", "Pt", "Pt", "Pt", "Pt"], "cell": [[8.357578, 0.0, 0.0], [0.0, 8.357578, 0.0], [0.0, -0.835758, 21.700238]], "positions": [[0.691488, 5.006907, 16.359211], [2.082272, 0.798603, 17.54409], [0.66678, 3.090561, 18.12244], [2.075902, 5.398404, 18.690887], [0.694898, -0.687297, 19.348775], [2.086628, 1.64382, 20.125378], [0.671591, 3.978182, 20.748599], [2.073541, 6.35583, 21.331385], [0.731146, 1.090522, 0.405148], [2.08795, 3.428169, 0.976645], [0.67918, 5.873906, 1.602381], [2.085757, 8.183778, 2.409432], [0.694457, 2.06905, 3.060143], [2.078883, 4.414005, 3.556098], [0.666242, 6.648111, 4.235487], [2.073575, 2.537122, 5.377861], [2.082718, 7.289038, 15.714309], [0.686792, 1.272024, 15.224575], [2.082748, 3.527387, 14.553699], [0.689223, 5.83881, 13.756622], [2.080991, -0.163301, 13.13362], [0.688976, 2.171148, 12.579471], [2.081673, 4.453787, 11.829231], [0.688798, 6.766002, 11.154734], [2.081404, 0.767075, 10.585338], [0.688716, 3.071541, 9.906564], [2.0823, 5.359541, 9.164034], [0.691384, 7.703621, 8.608928], [2.08112, 1.692547, 7.970586], [0.686963, 4.011675, 7.189709], [2.086393, 6.270791, 6.528408], [0.689845, 0.240378, 6.004562], [3.474037, 4.99581, 16.368213], [4.865802, 0.798603, 17.54409], [3.474037, 3.089958, 18.165062], [4.872172, 5.398404, 18.690887], [3.474037, -0.675284, 19.368325], [4.861446, 1.64382, 20.125378], [3.474037, 4.034119, 20.755945], [4.874533, 6.35583, 21.331385], [3.474037, 1.093188, 0.366908], [4.860123, 3.428169, 0.976645], [3.474037, 5.851802, 1.602308], [4.862316, 8.183778, 2.409432], [3.474037, 2.12498, 3.032228], [4.86919, 4.414005, 3.556098], [3.474037, 6.715104, 4.19682], [4.874498, 2.537122, 5.377861], [4.865355, 7.289038, 15.714309], [3.474037, 1.265251, 15.224121], [4.865326, 3.527387, 14.553699], [3.474037, 5.837208, 13.761022], [4.867082, -0.163301, 13.13362], [3.474037, 2.169817, 12.578629], [4.8664, 4.453787, 11.829231], [3.474037, 6.765015, 11.153626], [4.86667, 0.767075, 10.585338], [3.474037, 3.072474, 9.904918], [4.865774, 5.359541, 9.164034], [3.474037, 7.697607, 8.605154], [4.866954, 1.692547, 7.970586], [3.474037, 4.003036, 7.180674], [4.861681, 6.270791, 6.528408], [3.474037, 0.246706, 6.009545], [6.256586, 5.006907, 16.359211], [7.652826, 0.780216, 17.540491], [6.281294, 3.090561, 18.12244], [7.652826, 5.403805, 18.689421], [6.253176, -0.687297, 19.348775], [7.652826, 1.59832, 20.128542], [6.276482, 3.978182, 20.748599], [7.652826, 6.368273, 21.329339], [6.216928, 1.090522, 0.405148], [7.652826, 3.406439, 0.978602], [6.268893, 5.873906, 1.602381], [7.652826, 8.177817, 2.406702], [6.253616, 2.06905, 3.060143], [7.652826, 4.39339, 3.5329], [6.281832, 6.648111, 4.235487], [7.652826, 2.544601, 5.375012], [7.652826, 7.287129, 15.703911], [6.261282, 1.272024, 15.224575], [7.652826, 3.53168, 14.552116], [6.258851, 5.83881, 13.756622], [7.652826, -0.160712, 13.131003], [6.259098, 2.171148, 12.579471], [7.652826, 4.454095, 11.829341], [6.259275, 6.766002, 11.154734], [7.652826, 0.768883, 10.586565], [6.259357, 3.071541, 9.906564], [7.652826, 5.360563, 9.172615], [6.256689, 7.703621, 8.608928], [7.652826, 1.694326, 7.969108], [6.26111, 4.011675, 7.189709], [7.652826, 6.286355, 6.561846], [6.258229, 0.240378, 6.004562]]}, "relaxed_by_dft_angstrom": {"symbols": ["Pt", "Pt", "Pt", "Pt", "Pt", "Pt", "Pt", "Pt", "Pt", "Pt", "Pt", "Pt", "Pt", "Pt", "Pt", "Pt", "Pt", "Pt", "Pt", "Pt", "Pt", "Pt", "Pt", "Pt", "Pt", "Pt", "Pt", "Pt", "Pt", "Pt", "Pt", "Pt", "Pt", "Pt", "Pt", "Pt", "Pt", "Pt", "Pt", "Pt", "Sc", "Pt", "Pt", "Pt", "Pt", "Pt", "Pt", "Pt", "Pt", "Pt", "Pt", "Pt", "Pt", "Pt", "Pt", "Pt", "Pt", "Pt", "Pt", "Pt", "Pt", "Pt", "Pt", "Pt", "Pt", "Pt", "Pt", "Pt", "Pt", "Pt", "Pt", "Pt", "Pt", "Pt", "Pt", "Pt", "Pt", "Pt", "Pt", "Pt", "Pt", "Pt", "Pt", "Pt", "Pt", "Pt", "Pt", "Pt", "Pt", "Pt", "Pt", "Pt", "Pt", "Pt", "Pt", "Pt"], "cell": [[8.357578, 0.0, 0.0], [0.0, 8.357578, 0.0], [0.0, -0.835758, 21.700238]], "positions": [[0.694627, 5.007132, 16.36437], [2.08131, 0.799827, 17.54138], [0.668292, 3.091645, 18.124514], [2.07591, 5.404904, 18.703144], [0.68913, -0.68524, 19.346119], [2.08798, 1.643868, 20.124668], [0.671835, 3.976095, 20.749088], [2.074462, 6.362814, 21.336348], [0.726597, 1.093662, 0.40712], [2.087573, 3.431922, 0.976495], [0.680956, 5.868112, 1.599514], [2.085649, 8.179677, 2.407892], [0.690373, 2.068516, 3.05634], [2.074583, 4.410992, 3.554883], [0.667616, 6.651209, 4.234161], [2.07694, 2.528455, 5.370524], [2.083653, 7.286634, 15.716185], [0.687685, 1.270018, 15.22329], [2.08238, 3.526024, 14.556043], [0.68977, 5.837523, 13.760522], [2.081418, -0.163215, 13.135001], [0.689123, 2.17132, 12.577305], [2.08123, 4.4541, 11.830145], [0.688569, 6.76814, 11.158412], [2.081954, 0.767792, 10.581336], [0.688838, 3.073565, 9.905007], [2.081473, 5.361858, 9.165063], [0.691287, 7.704279, 8.608466], [2.082535, 1.695191, 7.968126], [0.687363, 4.007937, 7.185901], [2.084478, 6.267618, 6.529162], [0.689545, 0.238294, 6.00466], [3.474037, 4.994305, 16.373922], [4.866764, 0.799827, 17.54138], [3.474037, 3.092414, 18.168453], [4.872164, 5.404904, 18.703144], [3.474037, -0.667171, 19.370247], [4.860094, 1.643868, 20.124668], [3.474037, 4.037186, 20.760544], [4.873611, 6.362814, 21.336348], [3.474037, 1.098755, 0.373121], [4.8605, 3.431922, 0.976495], [3.474037, 5.854393, 1.6046], [4.862424, 8.179677, 2.407892], [3.474037, 2.131951, 3.017907], [4.873491, 4.410992, 3.554883], [3.474037, 6.701687, 4.201133], [4.871134, 2.528455, 5.370524], [4.86442, 7.286634, 15.716185], [3.474037, 1.263989, 15.224305], [4.865694, 3.526024, 14.556043], [3.474037, 5.834743, 13.763606], [4.866656, -0.163215, 13.135001], [3.474037, 2.16928, 12.577825], [4.866844, 4.4541, 11.830145], [3.474037, 6.766503, 11.155769], [4.86612, 0.767792, 10.581336], [3.474037, 3.075649, 9.903859], [4.8666, 5.361858, 9.165063], [3.474037, 7.698706, 8.601719], [4.865539, 1.695191, 7.968126], [3.474037, 4.005452, 7.178053], [4.863595, 6.267618, 6.529162], [3.474037, 0.242585, 6.007245], [6.253447, 5.007132, 16.36437], [7.652826, 0.780025, 17.533245], [6.279781, 3.091645, 18.124514], [7.652826, 5.407074, 18.687765], [6.258944, -0.68524, 19.346119], [7.652826, 1.592324, 20.120715], [6.276238, 3.976095, 20.749088], [7.652826, 6.364995, 21.32776], [6.221477, 1.093662, 0.40712], [7.652826, 3.410798, 0.97614], [6.267117, 5.868112, 1.599514], [7.652826, 8.170161, 2.407317], [6.257701, 2.068516, 3.05634], [7.652826, 4.396025, 3.534632], [6.280458, 6.651209, 4.234161], [7.652826, 2.542873, 5.369063], [7.652826, 7.283562, 15.705207], [6.260388, 1.270018, 15.22329], [7.652826, 3.529633, 14.555557], [6.258304, 5.837523, 13.760522], [7.652826, -0.159885, 13.132726], [6.258951, 2.17132, 12.577305], [7.652826, 4.454637, 11.830466], [6.259505, 6.76814, 11.158412], [7.652826, 0.770401, 10.584214], [6.259236, 3.073565, 9.905007], [7.652826, 5.362789, 9.174042], [6.256787, 7.704279, 8.608466], [7.652826, 1.694593, 7.967639], [6.260711, 4.007937, 7.185901], [7.652826, 6.283675, 6.566541], [6.258529, 0.238294, 6.00466]]}}, {"cell": "clean Σ5(100) twist boundary", "k_mesh": [4, 4, 2], "energy_eV": -1253672.4821451278, "stress_GPa": [[2.4129, -0.0, 0.0], [-0.0, 2.4129, -0.0], [0.0, -0.0, -0.9947]], "total_site_moment_bohr_magnetons": 0.0, "start_made_by": "relaxation in the learned potential PET-OMat", "start_angstrom": {"symbols": ["Pt", "Pt", "Pt", "Pt", "Pt", "Pt", "Pt", "Pt", "Pt", "Pt", "Pt", "Pt", "Pt", "Pt", "Pt", "Pt", "Pt", "Pt", "Pt", "Pt", "Pt", "Pt", "Pt", "Pt", "Pt", "Pt", "Pt", "Pt", "Pt", "Pt", "Pt", "Pt", "Pt", "Pt", "Pt", "Pt", "Pt", "Pt", "Pt", "Pt", "Pt", "Pt", "Pt", "Pt", "Pt", "Pt", "Pt", "Pt", "Pt", "Pt", "Pt", "Pt", "Pt", "Pt", "Pt", "Pt", "Pt", "Pt", "Pt", "Pt", "Pt", "Pt", "Pt", "Pt", "Pt", "Pt", "Pt", "Pt", "Pt", "Pt", "Pt", "Pt", "Pt", "Pt", "Pt", "Pt", "Pt", "Pt", "Pt", "Pt", "Pt", "Pt", "Pt", "Pt", "Pt", "Pt", "Pt", "Pt", "Pt", "Pt", "Pt", "Pt", "Pt", "Pt", "Pt", "Pt", "Pt", "Pt", "Pt", "Pt"], "cell": [[8.357578, -2.785859, 0.0], [2.785859, 8.357578, 0.0], [0.0, 0.0, 20.254744]], "positions": [[8.416863, 2.806473, 16.38125], [2.733292, 2.79215, 16.38125], [2.79638, 5.529245, 16.38125], [5.575078, 2.799312, 16.063227], [8.353775, 0.069378, 16.38125], [9.761777, 4.234107, 18.28281], [4.224013, 4.184331, 18.28281], [6.926142, 1.414292, 18.28281], [1.388378, 1.364517, 18.28281], [1.396289, 4.192241, 18.35527], [8.360937, -2.772407, 0.010568], [8.36079, -0.001973, 0.010568], [8.345511, 2.799459, 0.010568], [2.804644, 2.799164, 0.010568], [2.789365, 5.600597, 0.010568], [1.388378, 1.364517, 1.993071], [9.753866, 1.406382, 1.92061], [9.761777, 4.234107, 1.993071], [4.224013, 4.184331, 1.993071], [6.926142, 1.414292, 1.993071], [2.733292, 2.79215, 3.894631], [2.79638, 5.529245, 3.894631], [8.360937, -2.772407, 4.212654], [8.353775, 0.069378, 3.894631], [8.416863, 2.806473, 3.894631], [3.107089, 6.461373, 14.022003], [8.043066, -0.862749, 14.022003], [7.484735, 3.117183, 14.022003], [9.753866, 1.406382, 14.340026], [3.66542, 2.481441, 14.022003], [7.842003, 1.109005, 12.120443], [1.693665, 2.280378, 12.120443], [9.45649, 3.318245, 12.120443], [3.308152, 4.489618, 12.120443], [8.360937, -2.772407, 12.047982], [9.753866, 1.406382, 10.13794], [3.612547, 2.529863, 10.13794], [3.058666, 6.4085, 10.13794], [8.091489, -0.809877, 10.13794], [7.537608, 3.06876, 10.13794], [3.308152, 4.489618, 8.155438], [5.575078, 2.799312, 8.227898], [7.842003, 1.109005, 8.155438], [1.693665, 2.280378, 8.155438], [9.45649, 3.318245, 8.155438], [8.043066, -0.862749, 6.253878], [7.484735, 3.117183, 6.253878], [9.753866, 1.406382, 5.935855], [3.66542, 2.481441, 6.253878], [3.107089, 6.461373, 6.253878], [2.845144, 0.020614, 16.38125], [8.305011, 5.578009, 16.38125], [5.582239, -0.042474, 16.38125], [8.360937, -2.772407, 16.063227], [5.567916, 5.641097, 16.38125], [4.190058, 1.448247, 18.28281], [7.009873, -1.387388, 18.28281], [4.140283, 6.986011, 18.28281], [6.960097, 4.150376, 18.28281], [4.182148, -1.379477, 18.35527], [5.575078, 2.799312, 0.010568], [5.57493, 5.569745, 0.010568], [2.773793, 0.0136, 0.010568], [8.376362, 5.585024, 0.010568], [5.575225, 0.028878, 0.010568], [6.960097, 4.150376, 1.993071], [4.182148, -1.379477, 1.92061], [4.190058, 1.448247, 1.993071], [7.009873, -1.387388, 1.993071], [4.140283, 6.986011, 1.993071], [8.305011, 5.578009, 3.894631], [5.582239, -0.042474, 3.894631], [5.575078, 2.799312, 4.212654], [5.567916, 5.641097, 3.894631], [2.845144, 0.020614, 3.894631], [5.892948, 0.889654, 14.022003], [5.257207, 4.708969, 14.022003], [1.913017, 0.331323, 14.022003], [4.182148, -1.379477, 14.340026], [9.237138, 5.2673, 14.022003], [5.056144, 6.680724, 12.120443], [7.265384, 5.066238, 12.120443], [3.884771, 0.532386, 12.120443], [6.094011, -1.0821, 12.120443], [5.575078, 2.799312, 12.047982], [4.182148, -1.379477, 10.13794], [9.184266, 5.315723, 10.13794], [5.844526, 0.836781, 10.13794], [5.305629, 4.761842, 10.13794], [1.965889, 0.282901, 10.13794], [6.094011, -1.0821, 8.155438], [8.360937, -2.772407, 8.227898], [5.056144, 6.680724, 8.155438], [7.265384, 5.066238, 8.155438], [3.884771, 0.532386, 8.155438], [5.257207, 4.708969, 6.253878], [1.913017, 0.331323, 6.253878], [4.182148, -1.379477, 5.935855], [9.237138, 5.2673, 6.253878], [5.892948, 0.889654, 6.253878]]}, "relaxed_by_dft_angstrom": {"symbols": ["Pt", "Pt", "Pt", "Pt", "Pt", "Pt", "Pt", "Pt", "Pt", "Pt", "Pt", "Pt", "Pt", "Pt", "Pt", "Pt", "Pt", "Pt", "Pt", "Pt", "Pt", "Pt", "Pt", "Pt", "Pt", "Pt", "Pt", "Pt", "Pt", "Pt", "Pt", "Pt", "Pt", "Pt", "Pt", "Pt", "Pt", "Pt", "Pt", "Pt", "Pt", "Pt", "Pt", "Pt", "Pt", "Pt", "Pt", "Pt", "Pt", "Pt", "Pt", "Pt", "Pt", "Pt", "Pt", "Pt", "Pt", "Pt", "Pt", "Pt", "Pt", "Pt", "Pt", "Pt", "Pt", "Pt", "Pt", "Pt", "Pt", "Pt", "Pt", "Pt", "Pt", "Pt", "Pt", "Pt", "Pt", "Pt", "Pt", "Pt", "Pt", "Pt", "Pt", "Pt", "Pt", "Pt", "Pt", "Pt", "Pt", "Pt", "Pt", "Pt", "Pt", "Pt", "Pt", "Pt", "Pt", "Pt", "Pt", "Pt"], "cell": [[8.357578, -2.785859, 0.0], [2.785859, 8.357578, 0.0], [0.0, 0.0, 20.254744]], "positions": [[8.420555, 2.809846, 16.383291], [2.7296, 2.788777, 16.383291], [2.799753, 5.525553, 16.383291], [5.575078, 2.799312, 16.02925], [8.350402, 0.07307, 16.383291], [9.752574, 4.247241, 18.284519], [4.237148, 4.193533, 18.284519], [6.913007, 1.40509, 18.284519], [1.397581, 1.351382, 18.284519], [1.396289, 4.192241, 18.360767], [8.360937, -2.772407, 0.010568], [8.372102, -0.00792, 0.010568], [8.339564, 2.788147, 0.010568], [2.810591, 2.810477, 0.010568], [2.778053, 5.606543, 0.010568], [1.397581, 1.351382, 1.991362], [9.753867, 1.406382, 1.915114], [9.752574, 4.247241, 1.991362], [4.237148, 4.193533, 1.991362], [6.913007, 1.40509, 1.991362], [2.7296, 2.788777, 3.892589], [2.799753, 5.525553, 3.892589], [8.360937, -2.772407, 4.246631], [8.350402, 0.07307, 3.892589], [8.420555, 2.809846, 3.892589], [3.112002, 6.462302, 14.019961], [8.038153, -0.863679, 14.019961], [7.483805, 3.122096, 14.019961], [9.753867, 1.406382, 14.374003], [3.66635, 2.476527, 14.019961], [7.84699, 1.093762, 12.118734], [1.708908, 2.285364, 12.118734], [9.441247, 3.313259, 12.118734], [3.303165, 4.504861, 12.118734], [8.360937, -2.772407, 12.042486], [9.753867, 1.406382, 10.13794], [3.614577, 2.542481, 10.13794], [3.046048, 6.41053, 10.13794], [8.104107, -0.811906, 10.13794], [7.535578, 3.056142, 10.13794], [3.303165, 4.504861, 8.157147], [5.575078, 2.799312, 8.233395], [7.84699, 1.093762, 8.157147], [1.708908, 2.285364, 8.157147], [9.441247, 3.313259, 8.157147], [8.038153, -0.863679, 6.255919], [7.483805, 3.122096, 6.255919], [9.753867, 1.406382, 5.901878], [3.66635, 2.476527, 6.255919], [3.112002, 6.462302, 6.255919], [2.848836, 0.023987, 16.383291], [8.301319, 5.574636, 16.383291], [5.585612, -0.046166, 16.383291], [8.360937, -2.772407, 16.02925], [5.564543, 5.644789, 16.383291], [4.180856, 1.461382, 18.284519], [7.023007, -1.378185, 18.284519], [4.127148, 6.976808, 18.284519], [6.969299, 4.137241, 18.284519], [4.182148, -1.379477, 18.360767], [5.575078, 2.799312, 0.010568], [5.586243, 5.563799, 0.010568], [2.767846, 0.002287, 0.010568], [8.382309, 5.596336, 0.010568], [5.563913, 0.034825, 0.010568], [6.969299, 4.137241, 1.991362], [4.182148, -1.379477, 1.915114], [4.180856, 1.461382, 1.991362], [7.023007, -1.378185, 1.991362], [4.127148, 6.976808, 1.991362], [8.301319, 5.574636, 3.892589], [5.585612, -0.046166, 3.892589], [5.575078, 2.799312, 4.246631], [5.564543, 5.644789, 3.892589], [2.848836, 0.023987, 3.892589], [5.897862, 0.890584, 14.019961], [5.252293, 4.70804, 14.019961], [1.912087, 0.336237, 14.019961], [4.182148, -1.379477, 14.374003], [9.238068, 5.262387, 14.019961], [5.06113, 6.665481, 12.118734], [7.280627, 5.071224, 12.118734], [3.869528, 0.5274, 12.118734], [6.089025, -1.066858, 12.118734], [5.575078, 2.799312, 12.042486], [4.182148, -1.379477, 10.13794], [9.186296, 5.328341, 10.13794], [5.831908, 0.838811, 10.13794], [5.318247, 4.759812, 10.13794], [1.963859, 0.270283, 10.13794], [6.089025, -1.066858, 8.157147], [8.360937, -2.772407, 8.233395], [5.06113, 6.665481, 8.157147], [7.280627, 5.071224, 8.157147], [3.869528, 0.5274, 8.157147], [5.252293, 4.70804, 6.255919], [1.912087, 0.336237, 6.255919], [4.182148, -1.379477, 5.901878], [9.238068, 5.262387, 6.255919], [5.897862, 0.890584, 6.255919]]}}, {"cell": "Σ5(100) twist boundary with one Sc", "site": "in place of one Pt, 0.1 Å from site 3, with like sites only 2.73 Å apart, 12 neighbours at 2.71–2.92 Å and the next at 3.86", "energy_from_the_grain_eV": -0.111, "k_mesh": [4, 4, 2], "energy_eV": -1243280.8193009528, "stress_GPa": [[2.0767, -0.0526, -0.1939], [-0.0526, 2.0596, -0.0326], [-0.1939, -0.0326, -1.2212]], "total_site_moment_bohr_magnetons": 0.0, "start_made_by": "relaxation in the learned potential PET-OMat", "start_angstrom": {"symbols": ["Pt", "Pt", "Pt", "Pt", "Pt", "Pt", "Pt", "Pt", "Pt", "Pt", "Pt", "Pt", "Pt", "Pt", "Pt", "Pt", "Pt", "Pt", "Pt", "Pt", "Pt", "Pt", "Pt", "Pt", "Pt", "Pt", "Pt", "Pt", "Pt", "Pt", "Pt", "Pt", "Pt", "Pt", "Pt", "Pt", "Pt", "Pt", "Pt", "Pt", "Pt", "Pt", "Pt", "Pt", "Pt", "Pt", "Pt", "Pt", "Pt", "Pt", "Pt", "Pt", "Pt", "Pt", "Pt", "Pt", "Pt", "Pt", "Pt", "Pt", "Pt", "Pt", "Pt", "Pt", "Pt", "Pt", "Pt", "Pt", "Sc", "Pt", "Pt", "Pt", "Pt", "Pt", "Pt", "Pt", "Pt", "Pt", "Pt", "Pt", "Pt", "Pt", "Pt", "Pt", "Pt", "Pt", "Pt", "Pt", "Pt", "Pt", "Pt", "Pt", "Pt", "Pt", "Pt", "Pt", "Pt", "Pt", "Pt", "Pt"], "cell": [[8.357578, -2.785859, 0.0], [2.785859, 8.357578, 0.0], [0.0, 0.0, 20.254744]], "positions": [[8.400321, 2.806036, 16.392171], [2.695956, 2.798311, 16.365929], [2.778165, 5.540966, 16.373355], [5.556308, 2.793813, 16.023501], [8.323783, 0.075855, 16.394485], [9.724263, 4.252515, 18.299241], [4.209065, 4.195112, 18.278697], [6.889518, 1.391407, 18.302867], [1.363554, 1.352661, 18.296846], [1.39296, 4.211407, 18.350593], [8.308192, -2.769269, 0.029389], [8.334467, -0.026187, 0.022876], [8.309189, 2.78593, 0.016118], [2.77563, 2.80361, 0.012373], [2.741518, 5.609591, 0.015667], [1.330277, 1.343341, 1.99598], [9.723403, 1.36928, 1.916261], [9.690043, 4.256143, 1.997974], [4.200666, 4.19736, 1.992079], [6.903299, 1.391367, 1.986648], [2.701995, 2.786818, 3.899932], [2.753973, 5.526695, 3.897505], [8.33807, -2.75836, 4.232093], [8.319818, 0.085728, 3.900991], [8.393812, 2.794481, 3.880145], [3.143209, 6.470498, 14.022376], [8.061724, -0.863282, 14.025149], [7.501884, 3.127655, 14.019915], [9.759924, 1.412199, 14.377615], [3.687912, 2.477286, 14.022032], [7.874356, 1.094614, 12.122745], [1.73814, 2.286689, 12.123156], [9.470885, 3.314385, 12.128091], [3.331198, 4.506962, 12.123819], [8.385701, -2.770478, 12.048192], [9.790201, 1.406914, 10.147352], [3.653059, 2.541438, 10.145676], [3.080174, 6.41445, 10.14859], [8.137736, -0.811083, 10.143595], [7.572213, 3.059011, 10.1436], [3.350891, 4.502431, 8.176658], [5.614536, 2.802125, 8.2359], [7.892707, 1.098094, 8.167844], [1.753692, 2.284094, 8.166385], [9.483576, 3.321361, 8.167162], [8.090533, -0.857052, 6.263473], [7.525991, 3.134556, 6.262442], [9.810663, 1.43238, 5.957439], [3.703674, 2.482037, 6.248471], [3.15099, 6.457569, 6.26397], [2.828575, 0.024437, 16.393702], [8.286941, 5.572219, 16.387481], [5.561269, -0.042168, 16.390088], [8.355427, -2.769913, 16.039209], [5.547762, 5.647374, 16.371211], [4.141609, 1.478957, 18.27061], [6.992575, -1.381342, 18.296696], [4.115956, 6.963893, 18.278133], [6.924604, 4.120057, 18.267065], [4.164499, -1.375545, 18.369083], [5.54935, 2.799188, 0.013168], [5.55636, 5.572197, 0.012105], [2.733316, 0.008875, 0.01896], [8.344828, 5.606361, 0.020964], [5.546904, 0.028622, 0.0312], [6.933142, 4.17915, 1.991806], [4.149849, -1.35422, 1.924111], [4.176942, 1.474093, 1.988901], [6.94916, -1.393619, 2.051462], [4.056817, 6.979338, 1.989852], [8.247096, 5.567252, 3.920609], [5.506798, -0.002046, 3.897829], [5.576721, 2.817549, 4.242063], [5.507077, 5.670518, 3.892342], [2.789682, 0.035897, 3.872944], [5.922887, 0.887613, 14.027721], [5.278938, 4.706996, 14.011969], [1.935562, 0.342825, 14.01914], [4.19672, -1.37856, 14.372738], [9.257921, 5.266671, 14.030026], [5.091764, 6.670847, 12.119428], [7.312143, 5.073873, 12.117938], [3.902416, 0.529708, 12.120548], [6.117959, -1.064633, 12.123796], [5.604188, 2.797937, 12.044987], [4.219081, -1.374631, 10.139339], [9.220079, 5.331357, 10.141769], [5.870093, 0.84037, 10.139196], [5.354503, 4.762687, 10.143502], [1.999136, 0.27367, 10.142817], [6.127347, -1.061992, 8.155078], [8.395125, -2.768692, 8.240433], [5.096635, 6.671176, 8.166498], [7.319572, 5.077308, 8.161345], [3.914486, 0.532797, 8.156741], [5.295106, 4.715275, 6.264341], [1.944085, 0.334698, 6.269892], [4.200391, -1.362924, 5.906671], [9.279476, 5.274549, 6.258285], [5.957794, 0.90119, 6.263353]]}, "relaxed_by_dft_angstrom": {"symbols": ["Pt", "Pt", "Pt", "Pt", "Pt", "Pt", "Pt", "Pt", "Pt", "Pt", "Pt", "Pt", "Pt", "Pt", "Pt", "Pt", "Pt", "Pt", "Pt", "Pt", "Pt", "Pt", "Pt", "Pt", "Pt", "Pt", "Pt", "Pt", "Pt", "Pt", "Pt", "Pt", "Pt", "Pt", "Pt", "Pt", "Pt", "Pt", "Pt", "Pt", "Pt", "Pt", "Pt", "Pt", "Pt", "Pt", "Pt", "Pt", "Pt", "Pt", "Pt", "Pt", "Pt", "Pt", "Pt", "Pt", "Pt", "Pt", "Pt", "Pt", "Pt", "Pt", "Pt", "Pt", "Pt", "Pt", "Pt", "Pt", "Sc", "Pt", "Pt", "Pt", "Pt", "Pt", "Pt", "Pt", "Pt", "Pt", "Pt", "Pt", "Pt", "Pt", "Pt", "Pt", "Pt", "Pt", "Pt", "Pt", "Pt", "Pt", "Pt", "Pt", "Pt", "Pt", "Pt", "Pt", "Pt", "Pt", "Pt", "Pt"], "cell": [[8.357578, -2.785859, 0.0], [2.785859, 8.357578, 0.0], [0.0, 0.0, 20.254744]], "positions": [[8.408831, 2.808195, 16.385904], [2.70125, 2.797654, 16.368741], [2.784093, 5.540297, 16.368498], [5.562174, 2.794489, 16.028224], [8.326941, 0.07684, 16.391704], [9.732972, 4.24952, 18.294759], [4.212975, 4.192427, 18.27593], [6.902004, 1.391858, 18.305472], [1.362744, 1.358135, 18.298088], [1.398157, 4.211241, 18.347936], [8.307876, -2.767035, 0.032859], [8.336737, -0.025222, 0.02788], [8.319525, 2.784856, 0.015568], [2.782318, 2.801984, 0.014277], [2.749879, 5.608728, 0.01335], [1.330252, 1.347768, 2.001741], [9.738348, 1.369825, 1.920438], [9.703355, 4.241489, 1.999816], [4.207827, 4.194698, 1.991913], [6.918804, 1.388473, 1.987987], [2.714195, 2.78578, 3.902788], [2.77148, 5.52654, 3.896293], [8.343185, -2.762782, 4.23472], [8.328351, 0.077233, 3.897176], [8.402436, 2.786215, 3.881513], [3.134711, 6.472737, 14.020084], [8.058009, -0.861578, 14.024902], [7.492894, 3.125491, 14.021919], [9.752547, 1.413769, 14.368134], [3.681218, 2.479736, 14.020973], [7.868434, 1.095803, 12.122754], [1.731645, 2.285567, 12.123216], [9.465499, 3.315709, 12.128409], [3.328874, 4.505919, 12.122701], [8.380876, -2.77089, 12.048214], [9.787056, 1.408511, 10.149372], [3.648221, 2.537513, 10.143691], [3.075369, 6.415912, 10.148192], [8.131556, -0.809834, 10.144702], [7.566046, 3.060184, 10.142002], [3.344014, 4.502085, 8.179873], [5.609398, 2.800008, 8.233611], [7.889733, 1.105518, 8.169133], [1.743999, 2.283442, 8.167306], [9.4789, 3.327308, 8.166442], [8.090172, -0.845016, 6.265143], [7.521406, 3.138029, 6.257897], [9.809224, 1.437194, 5.959052], [3.697818, 2.482862, 6.254398], [3.133364, 6.460256, 6.263309], [2.828275, 0.025072, 16.39335], [8.292449, 5.577218, 16.388456], [5.564304, -0.038074, 16.395504], [8.357731, -2.765126, 16.041374], [5.553546, 5.64573, 16.371434], [4.152104, 1.47675, 18.274205], [6.990288, -1.385102, 18.297038], [4.119248, 6.967136, 18.276089], [6.92943, 4.123123, 18.26519], [4.164093, -1.372092, 18.369524], [5.558236, 2.798503, 0.016486], [5.557714, 5.571336, 0.010737], [2.734981, 0.013679, 0.019614], [8.346049, 5.598736, 0.022051], [5.557716, 0.024371, 0.036758], [6.940553, 4.178606, 1.992142], [4.14883, -1.353795, 1.920618], [4.186393, 1.474714, 1.994167], [6.944036, -1.407219, 2.058422], [4.071452, 6.977888, 1.990691], [8.260567, 5.565752, 3.916972], [5.510619, -0.007427, 3.894077], [5.588276, 2.812478, 4.238791], [5.522243, 5.659007, 3.894992], [2.801017, 0.02898, 3.87194], [5.916015, 0.885488, 14.02971], [5.273511, 4.709633, 14.012384], [1.930572, 0.342866, 14.022103], [4.191479, -1.376578, 14.373305], [9.248054, 5.269428, 14.027428], [5.086849, 6.674364, 12.119509], [7.301594, 5.072469, 12.115845], [3.899557, 0.530133, 12.122082], [6.112672, -1.067844, 12.123397], [5.600738, 2.796691, 12.045428], [4.212203, -1.372608, 10.137174], [9.212617, 5.331349, 10.141448], [5.866184, 0.838489, 10.138377], [5.34661, 4.762608, 10.141324], [1.993647, 0.275062, 10.142581], [6.124534, -1.060525, 8.154282], [8.390631, -2.766977, 8.24034], [5.087453, 6.67627, 8.161655], [7.307222, 5.078144, 8.161193], [3.909171, 0.53123, 8.151168], [5.283342, 4.714392, 6.264973], [1.931116, 0.338938, 6.258746], [4.185965, -1.361699, 5.911162], [9.265113, 5.287941, 6.262936], [5.955793, 0.901755, 6.256333]]}}, {"cell": "Σ5(100) twist boundary with one Sc", "site": "in place of one Pt, 0.0 Å from site 4, 12 neighbours at 2.75–2.76 Å and the next at 3.93", "energy_from_the_grain_eV": -0.018, "k_mesh": [4, 4, 2], "energy_eV": -1243280.7241549827, "stress_GPa": [[2.0633, -0.0, -0.0], [-0.0, 2.0633, -0.0], [-0.0, -0.0, -1.4171]], "total_site_moment_bohr_magnetons": 0.0, "start_made_by": "relaxation in the learned potential PET-OMat", "start_angstrom": {"symbols": ["Pt", "Pt", "Pt", "Pt", "Pt", "Pt", "Pt", "Pt", "Pt", "Pt", "Sc", "Pt", "Pt", "Pt", "Pt", "Pt", "Pt", "Pt", "Pt", "Pt", "Pt", "Pt", "Pt", "Pt", "Pt", "Pt", "Pt", "Pt", "Pt", "Pt", "Pt", "Pt", "Pt", "Pt", "Pt", "Pt", "Pt", "Pt", "Pt", "Pt", "Pt", "Pt", "Pt", "Pt", "Pt", "Pt", "Pt", "Pt", "Pt", "Pt", "Pt", "Pt", "Pt", "Pt", "Pt", "Pt", "Pt", "Pt", "Pt", "Pt", "Pt", "Pt", "Pt", "Pt", "Pt", "Pt", "Pt", "Pt", "Pt", "Pt", "Pt", "Pt", "Pt", "Pt", "Pt", "Pt", "Pt", "Pt", "Pt", "Pt", "Pt", "Pt", "Pt", "Pt", "Pt", "Pt", "Pt", "Pt", "Pt", "Pt", "Pt", "Pt", "Pt", "Pt", "Pt", "Pt", "Pt", "Pt", "Pt", "Pt"], "cell": [[8.357578, -2.785859, 0.0], [2.785859, 8.357578, 0.0], [0.0, 0.0, 20.254744]], "positions": [[8.390363, 2.778582, 16.37055], [2.761227, 2.826979, 16.37055], [2.79606, 5.545642, 16.396052], [5.575795, 2.80278, 16.019818], [8.355529, 0.059919, 16.396052], [9.750875, 4.263417, 18.290345], [4.23217, 4.202197, 18.29069], [6.91942, 1.403364, 18.29069], [1.400713, 1.342143, 18.290345], [1.397006, 4.19571, 18.368876], [8.361654, -2.768938, 0.015311], [8.399501, -0.015183, 0.015311], [8.34068, 2.831712, 0.015311], [2.81091, 2.773849, 0.015311], [2.752088, 5.620744, 0.015311], [1.400713, 1.342143, 1.99502], [9.754584, 1.409851, 1.916489], [9.750875, 4.263417, 1.99502], [4.23217, 4.202197, 1.994675], [6.91942, 1.403364, 1.994675], [2.761227, 2.826979, 3.914815], [2.79606, 5.545642, 3.889313], [8.361654, -2.768938, 4.229316], [8.355529, 0.059919, 3.889313], [8.390363, 2.778582, 3.914815], [3.108375, 6.465483, 14.025085], [8.043214, -0.859923, 14.025085], [7.482924, 3.137709, 14.008147], [9.754584, 1.409851, 14.3825], [3.668666, 2.467852, 14.008147], [7.852614, 1.097585, 12.118013], [1.708306, 2.285344, 12.123114], [9.443282, 3.320216, 12.123114], [3.298976, 4.507976, 12.118013], [8.361654, -2.768938, 12.048401], [9.754584, 1.409851, 10.142683], [3.611955, 2.54344, 10.142683], [3.043241, 6.415842, 10.142683], [8.108348, -0.81028, 10.142683], [7.539635, 3.062121, 10.142683], [3.298976, 4.507976, 8.167352], [5.575795, 2.80278, 8.248773], [7.852614, 1.097585, 8.167352], [1.708306, 2.285344, 8.162251], [9.443282, 3.320216, 8.162251], [8.043214, -0.859923, 6.26028], [7.482924, 3.137709, 6.277218], [9.754584, 1.409851, 5.902865], [3.668666, 2.467852, 6.277218], [3.108375, 6.465483, 6.26028], [2.832933, 0.023046, 16.396052], [8.318656, 5.582514, 16.396052], [5.551596, -0.011788, 16.37055], [8.361654, -2.768938, 16.056049], [5.599994, 5.617349, 16.37055], [4.176378, 1.459155, 18.29069], [7.036432, -1.372301, 18.290345], [4.115157, 6.977861, 18.290345], [6.975211, 4.146406, 18.29069], [4.182865, -1.376009, 18.368876], [5.575795, 2.80278, 0.015311], [5.546863, 5.567667, 0.015311], [2.757832, -0.020926, 0.015311], [8.393758, 5.626487, 0.015311], [5.604728, 0.037894, 0.015311], [6.975211, 4.146406, 1.994675], [4.182865, -1.376009, 1.916489], [4.176378, 1.459155, 1.994675], [7.036432, -1.372301, 1.99502], [4.115157, 6.977861, 1.99502], [8.318656, 5.582514, 3.889313], [5.551596, -0.011788, 3.914815], [5.575795, 2.80278, 4.265547], [5.599994, 5.617349, 3.914815], [2.832933, 0.023046, 3.889313], [5.910723, 0.895652, 14.008147], [5.240867, 4.70991, 14.008147], [1.913092, 0.335362, 14.025085], [4.182865, -1.376009, 14.3825], [9.238497, 5.2702, 14.025085], [5.058358, 6.670268, 12.123114], [7.28099, 5.079599, 12.118013], [3.870599, 0.525963, 12.118013], [6.093231, -1.064708, 12.123114], [5.575795, 2.80278, 12.036593], [4.182865, -1.376009, 10.142683], [9.188856, 5.335333, 10.142683], [5.835135, 0.83894, 10.142683], [5.316455, 4.76662, 10.142683], [1.962733, 0.270228, 10.142683], [6.093231, -1.064708, 8.162251], [8.361654, -2.768938, 8.236964], [5.058358, 6.670268, 8.162251], [7.28099, 5.079599, 8.167352], [3.870599, 0.525963, 8.167352], [5.240867, 4.70991, 6.277218], [1.913092, 0.335362, 6.26028], [4.182865, -1.376009, 5.902865], [9.238497, 5.2702, 6.26028], [5.910723, 0.895652, 6.277218]]}, "relaxed_by_dft_angstrom": {"symbols": ["Pt", "Pt", "Pt", "Pt", "Pt", "Pt", "Pt", "Pt", "Pt", "Pt", "Sc", "Pt", "Pt", "Pt", "Pt", "Pt", "Pt", "Pt", "Pt", "Pt", "Pt", "Pt", "Pt", "Pt", "Pt", "Pt", "Pt", "Pt", "Pt", "Pt", "Pt", "Pt", "Pt", "Pt", "Pt", "Pt", "Pt", "Pt", "Pt", "Pt", "Pt", "Pt", "Pt", "Pt", "Pt", "Pt", "Pt", "Pt", "Pt", "Pt", "Pt", "Pt", "Pt", "Pt", "Pt", "Pt", "Pt", "Pt", "Pt", "Pt", "Pt", "Pt", "Pt", "Pt", "Pt", "Pt", "Pt", "Pt", "Pt", "Pt", "Pt", "Pt", "Pt", "Pt", "Pt", "Pt", "Pt", "Pt", "Pt", "Pt", "Pt", "Pt", "Pt", "Pt", "Pt", "Pt", "Pt", "Pt", "Pt", "Pt", "Pt", "Pt", "Pt", "Pt", "Pt", "Pt", "Pt", "Pt", "Pt", "Pt"], "cell": [[8.357578, -2.785859, 0.0], [2.785859, 8.357578, 0.0], [0.0, 0.0, 20.254744]], "positions": [[8.390363, 2.778582, 16.37055], [2.761226, 2.826979, 16.37055], [2.79606, 5.545642, 16.396052], [5.575795, 2.80278, 16.019818], [8.355529, 0.059919, 16.396052], [9.750876, 4.263418, 18.290345], [4.232169, 4.202197, 18.29069], [6.91942, 1.403364, 18.29069], [1.400714, 1.342143, 18.290345], [1.397006, 4.19571, 18.368876], [8.361654, -2.768938, 0.015311], [8.399501, -0.015183, 0.015311], [8.34068, 2.831712, 0.015311], [2.810909, 2.773848, 0.015311], [2.752088, 5.620744, 0.015311], [1.400714, 1.342143, 1.99502], [9.754584, 1.409851, 1.916489], [9.750876, 4.263418, 1.99502], [4.232169, 4.202197, 1.994675], [6.91942, 1.403364, 1.994675], [2.761226, 2.826979, 3.914815], [2.79606, 5.545642, 3.889313], [8.361654, -2.768938, 4.229316], [8.355529, 0.059919, 3.889313], [8.390363, 2.778582, 3.914815], [3.108375, 6.465483, 14.025085], [8.043214, -0.859922, 14.025085], [7.482924, 3.137709, 14.008147], [9.754584, 1.409851, 14.3825], [3.668666, 2.467852, 14.008147], [7.852613, 1.097585, 12.118013], [1.708307, 2.285344, 12.123114], [9.443283, 3.320217, 12.123114], [3.298976, 4.507976, 12.118013], [8.361654, -2.768938, 12.048401], [9.754584, 1.409851, 10.142683], [3.611955, 2.54344, 10.142683], [3.043242, 6.415842, 10.142683], [8.108348, -0.810281, 10.142683], [7.539635, 3.062121, 10.142683], [3.298976, 4.507976, 8.167352], [5.575795, 2.80278, 8.248773], [7.852613, 1.097585, 8.167352], [1.708307, 2.285344, 8.162251], [9.443283, 3.320217, 8.162251], [8.043214, -0.859922, 6.26028], [7.482924, 3.137709, 6.277218], [9.754584, 1.409851, 5.902865], [3.668666, 2.467852, 6.277218], [3.108375, 6.465483, 6.26028], [2.832933, 0.023046, 16.396052], [8.318656, 5.582515, 16.396052], [5.551596, -0.011788, 16.37055], [8.361654, -2.768938, 16.056049], [5.599993, 5.617349, 16.37055], [4.176378, 1.459155, 18.29069], [7.036432, -1.372301, 18.290345], [4.115157, 6.977861, 18.290345], [6.975211, 4.146406, 18.29069], [4.182865, -1.376009, 18.368876], [5.575795, 2.80278, 0.015311], [5.546863, 5.567666, 0.015311], [2.757831, -0.020926, 0.015311], [8.393758, 5.626487, 0.015311], [5.604727, 0.037895, 0.015311], [6.975211, 4.146406, 1.994675], [4.182865, -1.376009, 1.916489], [4.176378, 1.459155, 1.994675], [7.036432, -1.372301, 1.99502], [4.115157, 6.977861, 1.99502], [8.318656, 5.582515, 3.889313], [5.551596, -0.011788, 3.914815], [5.575795, 2.80278, 4.265547], [5.599993, 5.617349, 3.914815], [2.832933, 0.023046, 3.889313], [5.910723, 0.895651, 14.008147], [5.240866, 4.709909, 14.008147], [1.913092, 0.335361, 14.025085], [4.182865, -1.376009, 14.3825], [9.238497, 5.2702, 14.025085], [5.058358, 6.670268, 12.123114], [7.28099, 5.079599, 12.118013], [3.870599, 0.525962, 12.118013], [6.093231, -1.064708, 12.123114], [5.575795, 2.80278, 12.036593], [4.182865, -1.376009, 10.142683], [9.188856, 5.335333, 10.142683], [5.835135, 0.83894, 10.142683], [5.316454, 4.76662, 10.142683], [1.962733, 0.270227, 10.142683], [6.093231, -1.064708, 8.162251], [8.361654, -2.768938, 8.236964], [5.058358, 6.670268, 8.162251], [7.28099, 5.079599, 8.167352], [3.870599, 0.525962, 8.167352], [5.240866, 4.709909, 6.277218], [1.913092, 0.335361, 6.26028], [4.182865, -1.376009, 5.902865], [9.238497, 5.2702, 6.26028], [5.910723, 0.895651, 6.277218]]}}, {"cell": "Σ5(100) twist boundary with one Sc", "site": "in place of one Pt, 0.1 Å from site 2, 12 neighbours at 2.86–2.88 Å and the next at 3.86", "energy_from_the_grain_eV": 0.055, "k_mesh": [4, 4, 2], "energy_eV": -1243280.6481996463, "stress_GPa": [[1.9881, -0.0, -0.0], [-0.0, 1.9881, 0.0], [-0.0, 0.0, -1.5535]], "total_site_moment_bohr_magnetons": 0.0, "start_made_by": "relaxation in the learned potential PET-OMat", "start_angstrom": {"symbols": ["Pt", "Pt", "Pt", "Pt", "Pt", "Pt", "Pt", "Pt", "Pt", "Pt", "Pt", "Pt", "Pt", "Pt", "Pt", "Pt", "Pt", "Pt", "Pt", "Pt", "Pt", "Pt", "Pt", "Pt", "Pt", "Pt", "Pt", "Pt", "Pt", "Pt", "Pt", "Pt", "Pt", "Pt", "Pt", "Pt", "Pt", "Pt", "Pt", "Pt", "Pt", "Pt", "Pt", "Pt", "Pt", "Pt", "Pt", "Pt", "Pt", "Pt", "Pt", "Pt", "Pt", "Pt", "Pt", "Pt", "Pt", "Pt", "Pt", "Pt", "Pt", "Pt", "Pt", "Pt", "Pt", "Pt", "Pt", "Pt", "Pt", "Pt", "Pt", "Pt", "Sc", "Pt", "Pt", "Pt", "Pt", "Pt", "Pt", "Pt", "Pt", "Pt", "Pt", "Pt", "Pt", "Pt", "Pt", "Pt", "Pt", "Pt", "Pt", "Pt", "Pt", "Pt", "Pt", "Pt", "Pt", "Pt", "Pt", "Pt"], "cell": [[8.357578, -2.785859, 0.0], [2.785859, 8.357578, 0.0], [0.0, 0.0, 20.254744]], "positions": [[8.414657, 2.81595, 16.386477], [2.736932, 2.789611, 16.386477], [2.794868, 5.524869, 16.38557], [5.575795, 2.80278, 16.038681], [8.356721, 0.080692, 16.38557], [9.743937, 4.260764, 18.27489], [4.234792, 4.194606, 18.292385], [6.916797, 1.410955, 18.292385], [1.407651, 1.344796, 18.27489], [1.397006, 4.19571, 18.360726], [8.361654, -2.768938, 0.009627], [8.38635, -0.019592, -0.000478], [8.340758, 2.791009, 0.013008], [2.810831, 2.814552, 0.013008], [2.765239, 5.625153, -0.000478], [1.388919, 1.363315, 1.999218], [9.754584, 1.409851, 1.919272], [9.762669, 4.242245, 1.999218], [4.245553, 4.20392, 1.987597], [6.906037, 1.401641, 1.987597], [2.710552, 2.812482, 3.89086], [2.865422, 5.517502, 3.912034], [8.361654, -2.768938, 4.261118], [8.286167, 0.088059, 3.912034], [8.441038, 2.793079, 3.89086], [3.115125, 6.464902, 14.025846], [8.036464, -0.859342, 14.025846], [7.482854, 3.124981, 14.024446], [9.754584, 1.409851, 14.379766], [3.668735, 2.48058, 14.024446], [7.844015, 1.097766, 12.128134], [1.705609, 2.293637, 12.125958], [9.44598, 3.311923, 12.125958], [3.307574, 4.507795, 12.128134], [8.361654, -2.768938, 12.057231], [9.754584, 1.409851, 10.145916], [3.61285, 2.552928, 10.14656], [3.066564, 6.415406, 10.156669], [8.085026, -0.809844, 10.156669], [7.538739, 3.052633, 10.14656], [3.317355, 4.504952, 8.162916], [5.575795, 2.80278, 8.245453], [7.834235, 1.100609, 8.162916], [1.684527, 2.297152, 8.180262], [9.467061, 3.308408, 8.180262], [8.020838, -0.859076, 6.276736], [7.462704, 3.117776, 6.25074], [9.754584, 1.409851, 5.9063], [3.688885, 2.487785, 6.25074], [3.130752, 6.464636, 6.276736], [2.853706, 0.021854, 16.38557], [8.297883, 5.583706, 16.38557], [5.588964, -0.036082, 16.386477], [8.361654, -2.768938, 16.02549], [5.562625, 5.641643, 16.386477], [4.183969, 1.461778, 18.292385], [7.033779, -1.365363, 18.27489], [4.11781, 6.970923, 18.27489], [6.96762, 4.143783, 18.292385], [4.182865, -1.376009, 18.360726], [5.575795, 2.80278, 0.019164], [5.587566, 5.567745, 0.013008], [2.753422, -0.007775, -0.000478], [8.398167, 5.613336, -0.000478], [5.564024, 0.037816, 0.013008], [6.976934, 4.133023, 1.987597], [4.182865, -1.376009, 1.919272], [4.174655, 1.472538, 1.987597], [7.01526, -1.384095, 1.999218], [4.136329, 6.989655, 1.999218], [8.290516, 5.513152, 3.912034], [5.566093, -0.062463, 3.89086], [5.575795, 2.80278, 4.139173], [5.585496, 5.668023, 3.89086], [2.861074, 0.092408, 3.912034], [5.897996, 0.895721, 14.024446], [5.253594, 4.709841, 14.024446], [1.913674, 0.342112, 14.025846], [4.182865, -1.376009, 14.379766], [9.237916, 5.26345, 14.025846], [5.066652, 6.672966, 12.125958], [7.280809, 5.071001, 12.128134], [3.87078, 0.534561, 12.128134], [6.084938, -1.067406, 12.125958], [5.575795, 2.80278, 12.047404], [4.182865, -1.376009, 10.145916], [9.18842, 5.31201, 10.156669], [5.825647, 0.839835, 10.14656], [5.325942, 4.765725, 10.14656], [1.963169, 0.293551, 10.156669], [6.081423, -1.088487, 8.180262], [8.361654, -2.768938, 8.247917], [5.070166, 6.694047, 8.180262], [7.277966, 5.061221, 8.162916], [3.873623, 0.544341, 8.162916], [5.260799, 4.689691, 6.25074], [1.913939, 0.357738, 6.276736], [4.182865, -1.376009, 5.9063], [9.23765, 5.247824, 6.276736], [5.89079, 0.915871, 6.25074]]}, "relaxed_by_dft_angstrom": {"symbols": ["Pt", "Pt", "Pt", "Pt", "Pt", "Pt", "Pt", "Pt", "Pt", "Pt", "Pt", "Pt", "Pt", "Pt", "Pt", "Pt", "Pt", "Pt", "Pt", "Pt", "Pt", "Pt", "Pt", "Pt", "Pt", "Pt", "Pt", "Pt", "Pt", "Pt", "Pt", "Pt", "Pt", "Pt", "Pt", "Pt", "Pt", "Pt", "Pt", "Pt", "Pt", "Pt", "Pt", "Pt", "Pt", "Pt", "Pt", "Pt", "Pt", "Pt", "Pt", "Pt", "Pt", "Pt", "Pt", "Pt", "Pt", "Pt", "Pt", "Pt", "Pt", "Pt", "Pt", "Pt", "Pt", "Pt", "Pt", "Pt", "Pt", "Pt", "Pt", "Pt", "Sc", "Pt", "Pt", "Pt", "Pt", "Pt", "Pt", "Pt", "Pt", "Pt", "Pt", "Pt", "Pt", "Pt", "Pt", "Pt", "Pt", "Pt", "Pt", "Pt", "Pt", "Pt", "Pt", "Pt", "Pt", "Pt", "Pt", "Pt"], "cell": [[8.357578, -2.785859, 0.0], [2.785859, 8.357578, 0.0], [0.0, 0.0, 20.254744]], "positions": [[8.415872, 2.814602, 16.387044], [2.735717, 2.790959, 16.387044], [2.793956, 5.526884, 16.385263], [5.575795, 2.80278, 16.044652], [8.357633, 0.078676, 16.385263], [9.747692, 4.255845, 18.275188], [4.232903, 4.192589, 18.291351], [6.918687, 1.412972, 18.291351], [1.403897, 1.349715, 18.275188], [1.397006, 4.19571, 18.361223], [8.361654, -2.768938, 0.004241], [8.381094, -0.016574, 0.000343], [8.340947, 2.793255, 0.014392], [2.810642, 2.812306, 0.014392], [2.770496, 5.622134, 0.000343], [1.384607, 1.363349, 1.999699], [9.754584, 1.409851, 1.918939], [9.766982, 4.242212, 1.999699], [4.236862, 4.202138, 1.989018], [6.914727, 1.403422, 1.989018], [2.726435, 2.81127, 3.888224], [2.851444, 5.524869, 3.910864], [8.361654, -2.768938, 4.265225], [8.300145, 0.080692, 3.910864], [8.425154, 2.794291, 3.888224], [3.119108, 6.463648, 14.026366], [8.032481, -0.858087, 14.026366], [7.483769, 3.118084, 14.026385], [9.754584, 1.409851, 14.373562], [3.66782, 2.487477, 14.026385], [7.838861, 1.10037, 12.127604], [1.700907, 2.295189, 12.127284], [9.450683, 3.310372, 12.127284], [3.312728, 4.50519, 12.127604], [8.361654, -2.768938, 12.059977], [9.754584, 1.409851, 10.148441], [3.614199, 2.554185, 10.143805], [3.07121, 6.414348, 10.159363], [8.080379, -0.808787, 10.159363], [7.53739, 3.051375, 10.143805], [3.315315, 4.502631, 8.158555], [5.575795, 2.80278, 8.239151], [7.836274, 1.102929, 8.158555], [1.681668, 2.294478, 8.185478], [9.469921, 3.311083, 8.185478], [8.023538, -0.857992, 6.276186], [7.4622, 3.112857, 6.254143], [9.754584, 1.409851, 5.900824], [3.68939, 2.492704, 6.254143], [3.128051, 6.463553, 6.276186], [2.851691, 0.020942, 16.385263], [8.299899, 5.584619, 16.385263], [5.587616, -0.037297, 16.387044], [8.361654, -2.768938, 16.029258], [5.563973, 5.642858, 16.387044], [4.185986, 1.459888, 18.291351], [7.02886, -1.369117, 18.275188], [4.12273, 6.974678, 18.275188], [6.965603, 4.145672, 18.291351], [4.182865, -1.376009, 18.361223], [5.575795, 2.80278, 0.017591], [5.58532, 5.567933, 0.014392], [2.756441, -0.002519, 0.000343], [8.395149, 5.608079, 0.000343], [5.566269, 0.037628, 0.014392], [6.975153, 4.141713, 1.989018], [4.182865, -1.376009, 1.918939], [4.176437, 1.463848, 1.989018], [7.015226, -1.388407, 1.999699], [4.136363, 6.993968, 1.999699], [8.297883, 5.527131, 3.910864], [5.567305, -0.046579, 3.888224], [5.575795, 2.80278, 4.124973], [5.584284, 5.65214, 3.888224], [2.853706, 0.07843, 3.910864], [5.891098, 0.894806, 14.026385], [5.260491, 4.710755, 14.026385], [1.914927, 0.346094, 14.026366], [4.182865, -1.376009, 14.373562], [9.236662, 5.259467, 14.026366], [5.068203, 6.677668, 12.127284], [7.278205, 5.065847, 12.127604], [3.873385, 0.539714, 12.127604], [6.083386, -1.072108, 12.127284], [5.575795, 2.80278, 12.047826], [4.182865, -1.376009, 10.148441], [9.187362, 5.307365, 10.159363], [5.82439, 0.841185, 10.143805], [5.3272, 4.764376, 10.143805], [1.964227, 0.298196, 10.159363], [6.084097, -1.091346, 8.185478], [8.361654, -2.768938, 8.249433], [5.067492, 6.696907, 8.185478], [7.275646, 5.06326, 8.158555], [3.875944, 0.542301, 8.158555], [5.265718, 4.689185, 6.254143], [1.915022, 0.355037, 6.276186], [4.182865, -1.376009, 5.900824], [9.236567, 5.250524, 6.276186], [5.885871, 0.916375, 6.254143]]}}], "run_times": ["r²SCAN equation of state in the DFT code (1 atoms): 10 s on 16 vCPUs (Intel Xeon).", "vibrations with the learned potential PET-OMat (108 atoms): 93 s on 16 vCPUs (AMD EPYC).", "search for sites, and vibrations, with the learned potential PET-OMat, 4 runs (88 to 108 atoms): 99 to 335 s each on 16 vCPUs (AMD EPYC, Intel Xeon).", "r²SCAN relaxation, 13 runs (88 to 108 atoms): 51 to 1,443 s each on 16 vCPUs (AMD EPYC, Intel Xeon).", "search for the boundary's structure with the learned potential PET-OMat, 3 runs (88 to 100 atoms): 73 to 100 s each on 16 vCPUs (AMD EPYC).", "r²SCAN relaxation (100 atoms): 281 s on 60 vCPUs (AMD EPYC)."]}